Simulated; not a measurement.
{"material": "Bi in Mo at 450 K", "family": "solutes at the grain boundaries of liners, plugs and other chip metals", "design": {"metal": "Mo", "solute": "Bi", "kelvin": 450}, "subject": "A solute's segregation to high-angle grain boundaries of a metal", "method": "The DFT code: r²SCAN with PAW at 420 eV and Gaussian smearing of 0.2 eV, extrapolated to none, with spin where the host is Co, and a starting spin on solutes that may keep one. One solute lies in a crystal of 96 to 128 atoms, or at one of three high-angle boundaries in a periodic bicrystal of 80 to 112. The learned potential PET-OMat (or PET-MAD, for Ti, and for O and F in Co, Mo and W) picks up to four sites at each, and DFT relaxes them. The boundaries' widths, the harmonic vibrations and the thermal expansion come from such a potential. White and Coghlan's isotherm combines the sites. Each energy is corrected, from DFT's stress, for the strain that the cell would release if the grain could swell or the boundary widen. The boundary's stiffness is the potential's.", "check_against_measurements": {"summary": "No usable free energy of one solute was found measured in any of these metals, so the checks are on others. On fourteen pairs in Cu, Ni, Al, Pt and Nb, the change between two solutes was 0.28 eV off, against 0.46 for predicting no change, and on ten in Fe it was 0.55 against 0.35, mostly since P and S were 1.1 and 0.7 eV too strong, with nearly every large change in the right direction. The measured values were about 0.6 of ours, so the error grows with the strength. Four pairs in hcp metals were checked, which is too few for a verdict. Ca and Y in Mg (−0.37 and −0.25 eV) were near the −0.32 and −0.27 that we derived from single boundaries' profiles (Mouhib 2024, whose own value from the peak is about −0.16, and Robson 2016). Co and Cr in Zr were too strong by 1.2 and 0.5 eV, against tracer diffusion's −0.07 and 0 (Corvalán Moya 2007), and the cause is unchecked. In an as-grown Ru film, which needn't be at equilibrium, one impurity that segregates in our calculation wasn't enriched at the boundaries (Wang and co-workers). Nothing checks the deepest site or the added volume, and the clean boundaries' energies, which the reports print, failed a check against hot metals, by threefold in W and Mo.", "properties": {"free energy of segregation to the boundaries": {"bar": "unchecked", "least_change_taken_as_resolved": "0.7 eV"}}, "failed": {"a clean boundary's energy": "an error in a change of 0.60 in the logarithm, against a bar of 0.30 and 0.50 for predicting no change"}}, "limits": "Three ordered boundaries stand for a polycrystal's. The sites fill independently, so solutes neither attract nor repel one another, beyond their own images 5 to 10 Å away. Whether the solute would dissolve or precipitate isn't tested. A site is set aside if the boundary rebuilds around it and stays so without the solute. In the small cell one grain can slide about 1 Å towards a solute. Such sites are kept, and their number is rough. A solute with no preference comes out near −0.05 eV, since the sites that are counted can make several monolayers. The boundaries in Ti, hcp Co and Au include twins or other boundaries of low energy, since some that are more general rebuild in the potential. r²SCAN in the DFT code gives hcp Co a fault of −75 mJ/m², against a measured 27 (Korner 1983), and magnetises Pd, which is held nonmagnetic here. The causes are unchecked. A solute with spin starts from one state in each cell, and no lower one is sought. In test cells of non-magnetic metals, of which only Cu's had a grain boundary, other starts lowered none by more than 0.13 eV, except Co in Au (0.7 eV). At the twist boundaries of Ti and hcp Co, the k-mesh lacks some of the cell's symmetry along its long axis, which the DFT code may warn of. The effect wasn't measured.", "values": [{"property": "volume that one dissolved atom adds", "value": 6.992, "unit": "Å³"}, {"property": "free energy of segregation to the boundaries", "value": -1.65, "unit": "eV"}, {"property": "segregation energy at the deepest site that was calculated", "value": -1.956, "unit": "eV"}], "free_energy_of_segregation_eV_by_kelvin": {"400": -1.675, "500": -1.624, "600": -1.574, "700": -1.527, "800": -1.488, "900": -1.458}, "report": "Mo is bcc here, with a = 3.151 Å and a bulk modulus of 271 GPa.\nIn the grain, Bi (in place of one Mo, 14 neighbours at 2.82–3.16 Å and the next at 4.48) changes the volume by +6.99 Å³, or +45% of one Mo atom's. The learned potential PET-OMat relaxed that cell, and r²SCAN relaxed it further.\nThe energy to move one Bi from the grain to each site, without vibrations, so that a negative one attracts it. The learned potential PET-OMat picked and first relaxed these sites, and r²SCAN in the DFT code relaxed them further wherever its forces asked for that. A site's number names a place in that clean boundary, and is the same for every solute in this metal. Its count can take in other sites that are nearly alike.\n  Σ3(111) tilt, clean 2.05 J/m² at 0 K:\n    -1.84 eV, counted as 5.8 sites/nm² (in place of one Mo, 0.0 Å from site 3, 14 neighbours at 2.88–3.35 Å and the next at 4.45)\n    -1.24 eV, counted as 11.6 sites/nm² (in place of one Mo, 0.4 Å from site 2, 10 neighbours at 2.74–3.19 Å and the next at 3.42)\n    -0.61 eV, counted as 11.6 sites/nm² (in place of one Mo, 0.1 Å from site 1, with like sites only 2.45 Å apart, 11 neighbours at 2.59–3.08 Å and the next at 4.04)\n  Σ5(310) tilt, clean 1.83 J/m² at 0 K:\n    -1.36 eV, counted as 6.4 sites/nm² (in place of one Mo, 0.2 Å from site 1, 14 neighbours at 2.72–3.41 Å and the next at 4.08)\n    -0.96 eV, counted as 12.7 sites/nm² (in place of one Mo, 0.1 Å from site 2, with like sites only 2.54 Å apart, 13 neighbours at 2.64–3.37 Å and the next at 3.91)\n    -0.60 eV, counted as 12.7 sites/nm² (in place of one Mo, 0.1 Å from site 3, 13 neighbours at 2.75–3.24 Å and the next at 3.94)\n  Σ5(210) tilt, clean 2.24 J/m² at 0 K:\n    -1.96 eV, counted as 4.5 sites/nm² (in place of one Mo, 0.2 Å from site 3, 12 neighbours at 2.66–3.37 Å and the next at 3.81)\n    -1.82 eV, counted as 4.5 sites/nm² (in place of one Mo, 0.1 Å from site 4, 12 neighbours at 2.65–3.37 Å and the next at 3.85)\n    Sites set aside, since the metal stayed rebuilt in the potential once the solute was gone: 1.\nTo the three boundaries together, at 450 K and a quarter of a monolayer, the free energy of segregation is -1.65 eV. It would be -1.77 without the vibrations and thermal expansion, which are the learned potential's, on the structures that it relaxed.", "cells": [{"cell": "clean grain", "k_mesh": [6, 6, 6], "energy_eV": -635852.1504372944, "stress_GPa": [[0.0661, 0.0, -0.0], [0.0, 0.0661, 0.0], [-0.0, 0.0, 0.0661]], "total_site_moment_bohr_magnetons": 0.0, "start_made_by": "the ideal lattice", "start_angstrom": {"symbols": ["Mo", "Mo", "Mo", "Mo", "Mo", "Mo", "Mo", "Mo", "Mo", "Mo", "Mo", "Mo", "Mo", "Mo", "Mo", "Mo", "Mo", "Mo", "Mo", "Mo", "Mo", "Mo", "Mo", "Mo", "Mo", "Mo", "Mo", "Mo", "Mo", "Mo", "Mo", "Mo", "Mo", "Mo", "Mo", "Mo", "Mo", "Mo", "Mo", "Mo", "Mo", "Mo", "Mo", "Mo", "Mo", "Mo", "Mo", "Mo", "Mo", "Mo", "Mo", "Mo", "Mo", "Mo", "Mo", "Mo", "Mo", "Mo", "Mo", "Mo", "Mo", "Mo", "Mo", "Mo", "Mo", "Mo", "Mo", "Mo", "Mo", "Mo", "Mo", "Mo", "Mo", "Mo", "Mo", "Mo", "Mo", "Mo", "Mo", "Mo", "Mo", "Mo", "Mo", "Mo", "Mo", "Mo", "Mo", "Mo", "Mo", "Mo", "Mo", "Mo", "Mo", "Mo", "Mo", "Mo", "Mo", "Mo", "Mo", "Mo", "Mo", "Mo", "Mo", "Mo", "Mo", "Mo", "Mo", "Mo", "Mo", "Mo", "Mo", "Mo", "Mo", "Mo", "Mo", "Mo", "Mo", "Mo", "Mo", "Mo", "Mo", "Mo", "Mo", "Mo", "Mo", "Mo", "Mo", "Mo"], "cell": [[12.6044, 0.0, 0.0], [0.0, 12.6044, 0.0], [0.0, 0.0, 12.6044]], "positions": [[0.0, 0.0, 0.0], [1.57555, 1.57555, 1.57555], [0.0, 0.0, 3.1511], [1.57555, 1.57555, 4.72665], [0.0, 0.0, 6.3022], [1.57555, 1.57555, 7.87775], [0.0, 0.0, 9.4533], [1.57555, 1.57555, 11.02885], [0.0, 3.1511, 0.0], [1.57555, 4.72665, 1.57555], [0.0, 3.1511, 3.1511], [1.57555, 4.72665, 4.72665], [0.0, 3.1511, 6.3022], [1.57555, 4.72665, 7.87775], [0.0, 3.1511, 9.4533], [1.57555, 4.72665, 11.02885], [0.0, 6.3022, 0.0], [1.57555, 7.87775, 1.57555], [0.0, 6.3022, 3.1511], [1.57555, 7.87775, 4.72665], [0.0, 6.3022, 6.3022], [1.57555, 7.87775, 7.87775], [0.0, 6.3022, 9.4533], [1.57555, 7.87775, 11.02885], [0.0, 9.4533, 0.0], [1.57555, 11.02885, 1.57555], [0.0, 9.4533, 3.1511], [1.57555, 11.02885, 4.72665], [0.0, 9.4533, 6.3022], [1.57555, 11.02885, 7.87775], [0.0, 9.4533, 9.4533], [1.57555, 11.02885, 11.02885], [3.1511, 0.0, 0.0], [4.72665, 1.57555, 1.57555], [3.1511, 0.0, 3.1511], [4.72665, 1.57555, 4.72665], [3.1511, 0.0, 6.3022], [4.72665, 1.57555, 7.87775], [3.1511, 0.0, 9.4533], [4.72665, 1.57555, 11.02885], [3.1511, 3.1511, 0.0], [4.72665, 4.72665, 1.57555], [3.1511, 3.1511, 3.1511], [4.72665, 4.72665, 4.72665], [3.1511, 3.1511, 6.3022], [4.72665, 4.72665, 7.87775], [3.1511, 3.1511, 9.4533], [4.72665, 4.72665, 11.02885], [3.1511, 6.3022, 0.0], [4.72665, 7.87775, 1.57555], [3.1511, 6.3022, 3.1511], [4.72665, 7.87775, 4.72665], [3.1511, 6.3022, 6.3022], [4.72665, 7.87775, 7.87775], [3.1511, 6.3022, 9.4533], [4.72665, 7.87775, 11.02885], [3.1511, 9.4533, 0.0], [4.72665, 11.02885, 1.57555], [3.1511, 9.4533, 3.1511], [4.72665, 11.02885, 4.72665], [3.1511, 9.4533, 6.3022], [4.72665, 11.02885, 7.87775], [3.1511, 9.4533, 9.4533], [4.72665, 11.02885, 11.02885], [6.3022, 0.0, 0.0], [7.87775, 1.57555, 1.57555], [6.3022, 0.0, 3.1511], [7.87775, 1.57555, 4.72665], [6.3022, 0.0, 6.3022], [7.87775, 1.57555, 7.87775], [6.3022, 0.0, 9.4533], [7.87775, 1.57555, 11.02885], [6.3022, 3.1511, 0.0], [7.87775, 4.72665, 1.57555], [6.3022, 3.1511, 3.1511], [7.87775, 4.72665, 4.72665], [6.3022, 3.1511, 6.3022], [7.87775, 4.72665, 7.87775], [6.3022, 3.1511, 9.4533], [7.87775, 4.72665, 11.02885], [6.3022, 6.3022, 0.0], [7.87775, 7.87775, 1.57555], [6.3022, 6.3022, 3.1511], [7.87775, 7.87775, 4.72665], [6.3022, 6.3022, 6.3022], [7.87775, 7.87775, 7.87775], [6.3022, 6.3022, 9.4533], [7.87775, 7.87775, 11.02885], [6.3022, 9.4533, 0.0], [7.87775, 11.02885, 1.57555], [6.3022, 9.4533, 3.1511], [7.87775, 11.02885, 4.72665], [6.3022, 9.4533, 6.3022], [7.87775, 11.02885, 7.87775], [6.3022, 9.4533, 9.4533], [7.87775, 11.02885, 11.02885], [9.4533, 0.0, 0.0], [11.02885, 1.57555, 1.57555], [9.4533, 0.0, 3.1511], [11.02885, 1.57555, 4.72665], [9.4533, 0.0, 6.3022], [11.02885, 1.57555, 7.87775], [9.4533, 0.0, 9.4533], [11.02885, 1.57555, 11.02885], [9.4533, 3.1511, 0.0], [11.02885, 4.72665, 1.57555], [9.4533, 3.1511, 3.1511], [11.02885, 4.72665, 4.72665], [9.4533, 3.1511, 6.3022], [11.02885, 4.72665, 7.87775], [9.4533, 3.1511, 9.4533], [11.02885, 4.72665, 11.02885], [9.4533, 6.3022, 0.0], [11.02885, 7.87775, 1.57555], [9.4533, 6.3022, 3.1511], [11.02885, 7.87775, 4.72665], [9.4533, 6.3022, 6.3022], [11.02885, 7.87775, 7.87775], [9.4533, 6.3022, 9.4533], [11.02885, 7.87775, 11.02885], [9.4533, 9.4533, 0.0], [11.02885, 11.02885, 1.57555], [9.4533, 9.4533, 3.1511], [11.02885, 11.02885, 4.72665], [9.4533, 9.4533, 6.3022], [11.02885, 11.02885, 7.87775], [9.4533, 9.4533, 9.4533], [11.02885, 11.02885, 11.02885]]}, "relaxed_by_dft_angstrom": {"symbols": ["Mo", "Mo", "Mo", "Mo", "Mo", "Mo", "Mo", "Mo", "Mo", "Mo", "Mo", "Mo", "Mo", "Mo", "Mo", "Mo", "Mo", "Mo", "Mo", "Mo", "Mo", "Mo", "Mo", "Mo", "Mo", "Mo", "Mo", "Mo", "Mo", "Mo", "Mo", "Mo", "Mo", "Mo", "Mo", "Mo", "Mo", "Mo", "Mo", "Mo", "Mo", "Mo", "Mo", "Mo", "Mo", "Mo", "Mo", "Mo", "Mo", "Mo", "Mo", "Mo", "Mo", "Mo", "Mo", "Mo", "Mo", "Mo", "Mo", "Mo", "Mo", "Mo", "Mo", "Mo", "Mo", "Mo", "Mo", "Mo", "Mo", "Mo", "Mo", "Mo", "Mo", "Mo", "Mo", "Mo", "Mo", "Mo", "Mo", "Mo", "Mo", "Mo", "Mo", "Mo", "Mo", "Mo", "Mo", "Mo", "Mo", "Mo", "Mo", "Mo", "Mo", "Mo", "Mo", "Mo", "Mo", "Mo", "Mo", "Mo", "Mo", "Mo", "Mo", "Mo", "Mo", "Mo", "Mo", "Mo", "Mo", "Mo", "Mo", "Mo", "Mo", "Mo", "Mo", "Mo", "Mo", "Mo", "Mo", "Mo", "Mo", "Mo", "Mo", "Mo", "Mo", "Mo", "Mo", "Mo"], "cell": [[12.6044, 0.0, 0.0], [0.0, 12.6044, 0.0], [0.0, 0.0, 12.6044]], "positions": [[0.0, 0.0, 0.0], [1.57555, 1.57555, 1.57555], [0.0, 0.0, 3.1511], [1.57555, 1.57555, 4.72665], [0.0, 0.0, 6.3022], [1.57555, 1.57555, 7.87775], [0.0, 0.0, 9.4533], [1.57555, 1.57555, 11.02885], [0.0, 3.1511, 0.0], [1.57555, 4.72665, 1.57555], [0.0, 3.1511, 3.1511], [1.57555, 4.72665, 4.72665], [0.0, 3.1511, 6.3022], [1.57555, 4.72665, 7.87775], [0.0, 3.1511, 9.4533], [1.57555, 4.72665, 11.02885], [0.0, 6.3022, 0.0], [1.57555, 7.87775, 1.57555], [0.0, 6.3022, 3.1511], [1.57555, 7.87775, 4.72665], [0.0, 6.3022, 6.3022], [1.57555, 7.87775, 7.87775], [0.0, 6.3022, 9.4533], [1.57555, 7.87775, 11.02885], [0.0, 9.4533, 0.0], [1.57555, 11.02885, 1.57555], [0.0, 9.4533, 3.1511], [1.57555, 11.02885, 4.72665], [0.0, 9.4533, 6.3022], [1.57555, 11.02885, 7.87775], [0.0, 9.4533, 9.4533], [1.57555, 11.02885, 11.02885], [3.1511, 0.0, 0.0], [4.72665, 1.57555, 1.57555], [3.1511, 0.0, 3.1511], [4.72665, 1.57555, 4.72665], [3.1511, 0.0, 6.3022], [4.72665, 1.57555, 7.87775], [3.1511, 0.0, 9.4533], [4.72665, 1.57555, 11.02885], [3.1511, 3.1511, 0.0], [4.72665, 4.72665, 1.57555], [3.1511, 3.1511, 3.1511], [4.72665, 4.72665, 4.72665], [3.1511, 3.1511, 6.3022], [4.72665, 4.72665, 7.87775], [3.1511, 3.1511, 9.4533], [4.72665, 4.72665, 11.02885], [3.1511, 6.3022, 0.0], [4.72665, 7.87775, 1.57555], [3.1511, 6.3022, 3.1511], [4.72665, 7.87775, 4.72665], [3.1511, 6.3022, 6.3022], [4.72665, 7.87775, 7.87775], [3.1511, 6.3022, 9.4533], [4.72665, 7.87775, 11.02885], [3.1511, 9.4533, 0.0], [4.72665, 11.02885, 1.57555], [3.1511, 9.4533, 3.1511], [4.72665, 11.02885, 4.72665], [3.1511, 9.4533, 6.3022], [4.72665, 11.02885, 7.87775], [3.1511, 9.4533, 9.4533], [4.72665, 11.02885, 11.02885], [6.3022, 0.0, 0.0], [7.87775, 1.57555, 1.57555], [6.3022, 0.0, 3.1511], [7.87775, 1.57555, 4.72665], [6.3022, 0.0, 6.3022], [7.87775, 1.57555, 7.87775], [6.3022, 0.0, 9.4533], [7.87775, 1.57555, 11.02885], [6.3022, 3.1511, 0.0], [7.87775, 4.72665, 1.57555], [6.3022, 3.1511, 3.1511], [7.87775, 4.72665, 4.72665], [6.3022, 3.1511, 6.3022], [7.87775, 4.72665, 7.87775], [6.3022, 3.1511, 9.4533], [7.87775, 4.72665, 11.02885], [6.3022, 6.3022, 0.0], [7.87775, 7.87775, 1.57555], [6.3022, 6.3022, 3.1511], [7.87775, 7.87775, 4.72665], [6.3022, 6.3022, 6.3022], [7.87775, 7.87775, 7.87775], [6.3022, 6.3022, 9.4533], [7.87775, 7.87775, 11.02885], [6.3022, 9.4533, 0.0], [7.87775, 11.02885, 1.57555], [6.3022, 9.4533, 3.1511], [7.87775, 11.02885, 4.72665], [6.3022, 9.4533, 6.3022], [7.87775, 11.02885, 7.87775], [6.3022, 9.4533, 9.4533], [7.87775, 11.02885, 11.02885], [9.4533, 0.0, 0.0], [11.02885, 1.57555, 1.57555], [9.4533, 0.0, 3.1511], [11.02885, 1.57555, 4.72665], [9.4533, 0.0, 6.3022], [11.02885, 1.57555, 7.87775], [9.4533, 0.0, 9.4533], [11.02885, 1.57555, 11.02885], [9.4533, 3.1511, 0.0], [11.02885, 4.72665, 1.57555], [9.4533, 3.1511, 3.1511], [11.02885, 4.72665, 4.72665], [9.4533, 3.1511, 6.3022], [11.02885, 4.72665, 7.87775], [9.4533, 3.1511, 9.4533], [11.02885, 4.72665, 11.02885], [9.4533, 6.3022, 0.0], [11.02885, 7.87775, 1.57555], [9.4533, 6.3022, 3.1511], [11.02885, 7.87775, 4.72665], [9.4533, 6.3022, 6.3022], [11.02885, 7.87775, 7.87775], [9.4533, 6.3022, 9.4533], [11.02885, 7.87775, 11.02885], [9.4533, 9.4533, 0.0], [11.02885, 11.02885, 1.57555], [9.4533, 9.4533, 3.1511], [11.02885, 11.02885, 4.72665], [9.4533, 9.4533, 6.3022], [11.02885, 11.02885, 7.87775], [9.4533, 9.4533, 9.4533], [11.02885, 11.02885, 11.02885]]}}, {"cell": "grain with one Bi", "site": "in place of one Mo, 14 neighbours at 2.82–3.16 Å and the next at 4.48", "energy_from_the_grain_eV": 0.0, "k_mesh": [6, 6, 6], "energy_eV": -643293.2302617551, "stress_GPa": [[-0.8794, -0.0, -0.0], [-0.0, -0.8794, -0.0], [-0.0, -0.0, -0.8794]], "total_site_moment_bohr_magnetons": 0.0, "start_made_by": "relaxation in the learned potential PET-OMat", "start_angstrom": {"symbols": ["Bi", "Mo", "Mo", "Mo", "Mo", "Mo", "Mo", "Mo", "Mo", "Mo", "Mo", "Mo", "Mo", "Mo", "Mo", "Mo", "Mo", "Mo", "Mo", "Mo", "Mo", "Mo", "Mo", "Mo", "Mo", "Mo", "Mo", "Mo", "Mo", "Mo", "Mo", "Mo", "Mo", "Mo", "Mo", "Mo", "Mo", "Mo", "Mo", "Mo", "Mo", "Mo", "Mo", "Mo", "Mo", "Mo", "Mo", "Mo", "Mo", "Mo", "Mo", "Mo", "Mo", "Mo", "Mo", "Mo", "Mo", "Mo", "Mo", "Mo", "Mo", "Mo", "Mo", "Mo", "Mo", "Mo", "Mo", "Mo", "Mo", "Mo", "Mo", "Mo", "Mo", "Mo", "Mo", "Mo", "Mo", "Mo", "Mo", "Mo", "Mo", "Mo", "Mo", "Mo", "Mo", "Mo", "Mo", "Mo", "Mo", "Mo", "Mo", "Mo", "Mo", "Mo", "Mo", "Mo", "Mo", "Mo", "Mo", "Mo", "Mo", "Mo", "Mo", "Mo", "Mo", "Mo", "Mo", "Mo", "Mo", "Mo", "Mo", "Mo", "Mo", "Mo", "Mo", "Mo", "Mo", "Mo", "Mo", "Mo", "Mo", "Mo", "Mo", "Mo", "Mo", "Mo", "Mo", "Mo"], "cell": [[12.6044, 0.0, 0.0], [0.0, 12.6044, 0.0], [0.0, 0.0, 12.6044]], "positions": [[0.000457, 0.001355, 0.004553], [1.628452, 1.62935, 1.632547], [0.000457, 0.001355, 3.172868], [1.578146, 1.579045, 4.743512], [0.000457, 0.001355, 6.306753], [1.578146, 1.579045, 7.869993], [0.000457, 0.001355, 9.440638], [1.628452, 1.62935, 10.980958], [0.000457, 3.16967, 0.004553], [1.578146, 4.740315, 1.582242], [0.000457, 3.16299, 3.166187], [1.577022, 4.729595, 4.732792], [0.000457, 3.152333, 6.306753], [1.577022, 4.729595, 7.880714], [0.000457, 3.16299, 9.447318], [1.578146, 4.740315, 11.031264], [0.000457, 6.303555, 0.004553], [1.578146, 7.866796, 1.582242], [0.000457, 6.303555, 3.155531], [1.577022, 7.877516, 4.732792], [0.000457, 6.303555, 6.306753], [1.577022, 7.877516, 7.880714], [0.000457, 6.303555, 9.457975], [1.578146, 7.866796, 11.031264], [0.000457, 9.437441, 0.004553], [1.628452, 10.977761, 1.632547], [0.000457, 9.444121, 3.166187], [1.578146, 11.028066, 4.743512], [0.000457, 9.454778, 6.306753], [1.578146, 11.028066, 7.869993], [0.000457, 9.444121, 9.447318], [1.628452, 10.977761, 10.980958], [3.168772, 0.001355, 0.004553], [4.739417, 1.579045, 1.582242], [3.162092, 0.001355, 3.166187], [4.728696, 1.57792, 4.732792], [3.151435, 0.001355, 6.306753], [4.728696, 1.57792, 7.880714], [3.162092, 0.001355, 9.447318], [4.739417, 1.579045, 11.031264], [3.162092, 3.16299, 0.004553], [4.728696, 4.729595, 1.581117], [3.156135, 3.157034, 3.160231], [4.730682, 4.73158, 4.734777], [3.152363, 3.153262, 6.306753], [4.730682, 4.73158, 7.878728], [3.156135, 3.157034, 9.453275], [4.728696, 4.729595, 11.032388], [3.151435, 6.303555, 0.004553], [4.728696, 7.877516, 1.581117], [3.152363, 6.303555, 3.156459], [4.730682, 7.875531, 4.734777], [3.153529, 6.303555, 6.306753], [4.730682, 7.875531, 7.878728], [3.152363, 6.303555, 9.457047], [4.728696, 7.877516, 11.032388], [3.162092, 9.444121, 0.004553], [4.739417, 11.028066, 1.582242], [3.156135, 9.450077, 3.160231], [4.728696, 11.029191, 4.732792], [3.152363, 9.453849, 6.306753], [4.728696, 11.029191, 7.880714], [3.156135, 9.450077, 9.453275], [4.739417, 11.028066, 11.031264], [6.302657, 0.001355, 0.004553], [7.865898, 1.579045, 1.582242], [6.302657, 0.001355, 3.155531], [7.876618, 1.57792, 4.732792], [6.302657, 0.001355, 6.306753], [7.876618, 1.57792, 7.880714], [6.302657, 0.001355, 9.457975], [7.865898, 1.579045, 11.031264], [6.302657, 3.152333, 0.004553], [7.876618, 4.729595, 1.581117], [6.302657, 3.153262, 3.156459], [7.874633, 4.73158, 4.734777], [6.302657, 3.154427, 6.306753], [7.874633, 4.73158, 7.878728], [6.302657, 3.153262, 9.457047], [7.876618, 4.729595, 11.032388], [6.302657, 6.303555, 0.004553], [7.876618, 7.877516, 1.581117], [6.302657, 6.303555, 3.157624], [7.874633, 7.875531, 4.734777], [6.302657, 6.303555, 6.306753], [7.874633, 7.875531, 7.878728], [6.302657, 6.303555, 9.455881], [7.876618, 7.877516, 11.032388], [6.302657, 9.454778, 0.004553], [7.865898, 11.028066, 1.582242], [6.302657, 9.453849, 3.156459], [7.876618, 11.029191, 4.732792], [6.302657, 9.452684, 6.306753], [7.876618, 11.029191, 7.880714], [6.302657, 9.453849, 9.457047], [7.865898, 11.028066, 11.031264], [9.436542, 0.001355, 0.004553], [10.976863, 1.62935, 1.632547], [9.443223, 0.001355, 3.166187], [11.027168, 1.579045, 4.743512], [9.453879, 0.001355, 6.306753], [11.027168, 1.579045, 7.869993], [9.443223, 0.001355, 9.447318], [10.976863, 1.62935, 10.980958], [9.443223, 3.16299, 0.004553], [11.027168, 4.740315, 1.582242], [9.449179, 3.157034, 3.160231], [11.028293, 4.729595, 4.732792], [9.452951, 3.153262, 6.306753], [11.028293, 4.729595, 7.880714], [9.449179, 3.157034, 9.453275], [11.027168, 4.740315, 11.031264], [9.453879, 6.303555, 0.004553], [11.027168, 7.866796, 1.582242], [9.452951, 6.303555, 3.156459], [11.028293, 7.877516, 4.732792], [9.451786, 6.303555, 6.306753], [11.028293, 7.877516, 7.880714], [9.452951, 6.303555, 9.457047], [11.027168, 7.866796, 11.031264], [9.443223, 9.444121, 0.004553], [10.976863, 10.977761, 1.632547], [9.449179, 9.450077, 3.160231], [11.027168, 11.028066, 4.743512], [9.452951, 9.453849, 6.306753], [11.027168, 11.028066, 7.869993], [9.449179, 9.450077, 9.453275], [10.976863, 10.977761, 10.980958]]}, "relaxed_by_dft_angstrom": {"symbols": ["Bi", "Mo", "Mo", "Mo", "Mo", "Mo", "Mo", "Mo", "Mo", "Mo", "Mo", "Mo", "Mo", "Mo", "Mo", "Mo", "Mo", "Mo", "Mo", "Mo", "Mo", "Mo", "Mo", "Mo", "Mo", "Mo", "Mo", "Mo", "Mo", "Mo", "Mo", "Mo", "Mo", "Mo", "Mo", "Mo", "Mo", "Mo", "Mo", "Mo", "Mo", "Mo", "Mo", "Mo", "Mo", "Mo", "Mo", "Mo", "Mo", "Mo", "Mo", "Mo", "Mo", "Mo", "Mo", "Mo", "Mo", "Mo", "Mo", "Mo", "Mo", "Mo", "Mo", "Mo", "Mo", "Mo", "Mo", "Mo", "Mo", "Mo", "Mo", "Mo", "Mo", "Mo", "Mo", "Mo", "Mo", "Mo", "Mo", "Mo", "Mo", "Mo", "Mo", "Mo", "Mo", "Mo", "Mo", "Mo", "Mo", "Mo", "Mo", "Mo", "Mo", "Mo", "Mo", "Mo", "Mo", "Mo", "Mo", "Mo", "Mo", "Mo", "Mo", "Mo", "Mo", "Mo", "Mo", "Mo", "Mo", "Mo", "Mo", "Mo", "Mo", "Mo", "Mo", "Mo", "Mo", "Mo", "Mo", "Mo", "Mo", "Mo", "Mo", "Mo", "Mo", "Mo", "Mo", "Mo"], "cell": [[12.6044, 0.0, 0.0], [0.0, 12.6044, 0.0], [0.0, 0.0, 12.6044]], "positions": [[0.000457, 0.001355, 0.004553], [1.630379, 1.631277, 1.634475], [0.000457, 0.001355, 3.168485], [1.577065, 1.577963, 4.742287], [0.000457, 0.001355, 6.306753], [1.577065, 1.577963, 7.871219], [0.000457, 0.001355, 9.44502], [1.630379, 1.631277, 10.979031], [0.000457, 3.165288, 0.004553], [1.577065, 4.739089, 1.581161], [0.000457, 3.168199, 3.171396], [1.577218, 4.727862, 4.731059], [0.000457, 3.153035, 6.306753], [1.577218, 4.727862, 7.882446], [0.000457, 3.168199, 9.442109], [1.577065, 4.739089, 11.032345], [0.000457, 6.303555, 0.004553], [1.577065, 7.868021, 1.581161], [0.000457, 6.303555, 3.156233], [1.577218, 7.879249, 4.731059], [0.000457, 6.303555, 6.306753], [1.577218, 7.879249, 7.882446], [0.000457, 6.303555, 9.457273], [1.577065, 7.868021, 11.032345], [0.000457, 9.441823, 0.004553], [1.630379, 10.975834, 1.634475], [0.000457, 9.438912, 3.171396], [1.577065, 11.029147, 4.742287], [0.000457, 9.454075, 6.306753], [1.577065, 11.029147, 7.871219], [0.000457, 9.438912, 9.442109], [1.630379, 10.975834, 10.979031], [3.16439, 0.001355, 0.004553], [4.738191, 1.577963, 1.581161], [3.167301, 0.001355, 3.171396], [4.726964, 1.578116, 4.731059], [3.152137, 0.001355, 6.306753], [4.726964, 1.578116, 7.882446], [3.167301, 0.001355, 9.442109], [4.738191, 1.577963, 11.032345], [3.167301, 3.168199, 0.004553], [4.726964, 4.727862, 1.581314], [3.155633, 3.156531, 3.159729], [4.730067, 4.730965, 4.734162], [3.151429, 3.152328, 6.306753], [4.730067, 4.730965, 7.879343], [3.155633, 3.156531, 9.453777], [4.726964, 4.727862, 11.032192], [3.152137, 6.303555, 0.004553], [4.726964, 7.879249, 1.581314], [3.151429, 6.303555, 3.155525], [4.730067, 7.876146, 4.734162], [3.157492, 6.303555, 6.306753], [4.730067, 7.876146, 7.879343], [3.151429, 6.303555, 9.457981], [4.726964, 7.879249, 11.032192], [3.167301, 9.438912, 0.004553], [4.738191, 11.029147, 1.581161], [3.155633, 9.450579, 3.159729], [4.726964, 11.028995, 4.731059], [3.151429, 9.454783, 6.306753], [4.726964, 11.028995, 7.882446], [3.155633, 9.450579, 9.453777], [4.738191, 11.029147, 11.032345], [6.302657, 0.001355, 0.004553], [7.867123, 1.577963, 1.581161], [6.302657, 0.001355, 3.156233], [7.878351, 1.578116, 4.731059], [6.302657, 0.001355, 6.306753], [7.878351, 1.578116, 7.882446], [6.302657, 0.001355, 9.457273], [7.867123, 1.577963, 11.032345], [6.302657, 3.153035, 0.004553], [7.878351, 4.727862, 1.581314], [6.302657, 3.152328, 3.155525], [7.875248, 4.730965, 4.734162], [6.302657, 3.15839, 6.306753], [7.875248, 4.730965, 7.879343], [6.302657, 3.152328, 9.457981], [7.878351, 4.727862, 11.032192], [6.302657, 6.303555, 0.004553], [7.878351, 7.879249, 1.581314], [6.302657, 6.303555, 3.161588], [7.875248, 7.876146, 4.734162], [6.302657, 6.303555, 6.306753], [7.875248, 7.876146, 7.879343], [6.302657, 6.303555, 9.451918], [7.878351, 7.879249, 11.032192], [6.302657, 9.454075, 0.004553], [7.867123, 11.029147, 1.581161], [6.302657, 9.454783, 3.155525], [7.878351, 11.028995, 4.731059], [6.302657, 9.44872, 6.306753], [7.878351, 11.028995, 7.882446], [6.302657, 9.454783, 9.457981], [7.867123, 11.029147, 11.032345], [9.440925, 0.001355, 0.004553], [10.974935, 1.631277, 1.634475], [9.438014, 0.001355, 3.171396], [11.028249, 1.577963, 4.742287], [9.453177, 0.001355, 6.306753], [11.028249, 1.577963, 7.871219], [9.438014, 0.001355, 9.442109], [10.974935, 1.631277, 10.979031], [9.438014, 3.168199, 0.004553], [11.028249, 4.739089, 1.581161], [9.449681, 3.156531, 3.159729], [11.028096, 4.727862, 4.731059], [9.453885, 3.152328, 6.306753], [11.028096, 4.727862, 7.882446], [9.449681, 3.156531, 9.453777], [11.028249, 4.739089, 11.032345], [9.453177, 6.303555, 0.004553], [11.028249, 7.868021, 1.581161], [9.453885, 6.303555, 3.155525], [11.028096, 7.879249, 4.731059], [9.447822, 6.303555, 6.306753], [11.028096, 7.879249, 7.882446], [9.453885, 6.303555, 9.457981], [11.028249, 7.868021, 11.032345], [9.438014, 9.438912, 0.004553], [10.974935, 10.975834, 1.634475], [9.449681, 9.450579, 3.159729], [11.028249, 11.029147, 4.742287], [9.453885, 9.454783, 6.306753], [11.028249, 11.029147, 7.871219], [9.449681, 9.450579, 9.453777], [10.974935, 10.975834, 10.979031]]}}, {"cell": "clean Σ3(111) tilt boundary", "k_mesh": [5, 5, 2], "energy_eV": -476871.49597638065, "stress_GPa": [[2.1327, -0.0106, -0.0031], [-0.0106, 2.119, -0.0477], [-0.0031, -0.0477, 0.9486]], "total_site_moment_bohr_magnetons": 0.0, "start_made_by": "relaxation in the learned potential PET-OMat", "start_angstrom": {"symbols": ["Mo", "Mo", "Mo", "Mo", "Mo", "Mo", "Mo", "Mo", "Mo", "Mo", "Mo", "Mo", "Mo", "Mo", "Mo", "Mo", "Mo", "Mo", "Mo", "Mo", "Mo", "Mo", "Mo", "Mo", "Mo", "Mo", "Mo", "Mo", "Mo", "Mo", "Mo", "Mo", "Mo", "Mo", "Mo", "Mo", "Mo", "Mo", "Mo", "Mo", "Mo", "Mo", "Mo", "Mo", "Mo", "Mo", "Mo", "Mo", "Mo", "Mo", "Mo", "Mo", "Mo", "Mo", "Mo", "Mo", "Mo", "Mo", "Mo", "Mo", "Mo", "Mo", "Mo", "Mo", "Mo", "Mo", "Mo", "Mo", "Mo", "Mo", "Mo", "Mo", "Mo", "Mo", "Mo", "Mo", "Mo", "Mo", "Mo", "Mo", "Mo", "Mo", "Mo", "Mo", "Mo", "Mo", "Mo", "Mo", "Mo", "Mo", "Mo", "Mo", "Mo", "Mo", "Mo", "Mo"], "cell": [[8.912657, 0.0, 0.0], [4.456328, 7.718587, 0.0], [-1.931076, 0.771859, 22.430559]], "positions": [[-0.902626, 1.562331, 17.290466], [1.399694, 2.72393, 18.512611], [3.628939, 4.012371, 19.229863], [-0.82497, 1.433999, 20.139424], [1.400977, 2.724007, 21.103054], [3.631038, 4.007791, 21.969558], [1.105023, 0.664023, 0.485486], [3.335085, 1.947806, 1.35199], [5.561031, 3.237814, 2.315621], [1.107122, 0.659443, 3.225182], [3.336367, 1.947883, 3.942433], [5.638687, 3.109482, 5.164578], [1.254547, 2.976905, 16.066221], [5.712955, 8.122096, 15.34456], [3.481143, 1.694458, 14.435229], [1.254851, 2.977047, 13.47698], [5.709964, 8.125701, 12.613772], [3.482292, 1.692371, 11.679407], [1.25377, 2.979443, 10.775637], [1.254262, 0.405406, 9.841272], [3.48121, 1.694767, 8.978065], [1.254918, 2.977355, 8.019815], [1.25127, 0.409011, 7.110484], [3.481514, 1.694908, 6.388823], [1.325538, 5.421625, 17.290466], [3.627858, 6.583223, 18.512611], [5.857103, 7.871664, 19.229863], [1.403195, 5.293293, 20.139424], [3.629141, 6.5833, 21.103054], [5.859202, 7.867084, 21.969558], [3.333187, 4.523316, 0.485486], [5.563249, 5.8071, 1.35199], [7.789195, 7.097108, 2.315621], [3.335286, 4.518736, 3.225182], [5.564531, 5.807177, 3.942433], [7.866851, 6.968776, 5.164578], [3.482712, 6.836199, 16.066221], [3.484791, 4.262803, 15.34456], [5.709307, 5.553752, 14.435229], [3.483015, 6.83634, 13.47698], [3.4818, 4.266408, 12.613772], [5.710456, 5.551664, 11.679407], [3.481934, 6.838736, 10.775637], [3.482426, 4.264699, 9.841272], [5.709375, 5.55406, 8.978065], [3.483082, 6.836649, 8.019815], [3.479435, 4.268304, 7.110484], [5.709678, 5.554202, 6.388823], [3.553702, 1.562331, 17.290466], [5.856023, 2.72393, 18.512611], [8.085267, 4.012371, 19.229863], [3.631359, 1.433999, 20.139424], [5.857305, 2.724007, 21.103054], [8.087367, 4.007791, 21.969558], [5.561351, 0.664023, 0.485486], [7.791413, 1.947806, 1.35199], [10.017359, 3.237814, 2.315621], [5.56345, 0.659443, 3.225182], [7.792695, 1.947883, 3.942433], [10.095016, 3.109482, 5.164578], [5.710876, 2.976905, 16.066221], [10.169283, 8.122096, 15.34456], [7.937472, 1.694458, 14.435229], [5.711179, 2.977047, 13.47698], [10.166292, 8.125701, 12.613772], [7.93862, 1.692371, 11.679407], [5.710098, 2.979443, 10.775637], [5.71059, 0.405406, 9.841272], [7.937539, 1.694767, 8.978065], [5.711246, 2.977355, 8.019815], [5.707599, 0.409011, 7.110484], [7.937842, 1.694908, 6.388823], [5.781867, 5.421625, 17.290466], [8.084187, 6.583223, 18.512611], [10.313432, 7.871664, 19.229863], [5.859523, 5.293293, 20.139424], [8.085469, 6.5833, 21.103054], [10.315531, 7.867084, 21.969558], [7.789516, 4.523316, 0.485486], [10.019577, 5.8071, 1.35199], [12.245523, 7.097108, 2.315621], [7.791615, 4.518736, 3.225182], [10.020859, 5.807177, 3.942433], [12.32318, 6.968776, 5.164578], [7.93904, 6.836199, 16.066221], [7.941119, 4.262803, 15.34456], [10.165636, 5.553752, 14.435229], [7.939343, 6.83634, 13.47698], [7.938128, 4.266408, 12.613772], [10.166784, 5.551664, 11.679407], [7.938262, 6.838736, 10.775637], [7.938754, 4.264699, 9.841272], [10.165703, 5.55406, 8.978065], [7.93941, 6.836649, 8.019815], [7.935763, 4.268304, 7.110484], [10.166006, 5.554202, 6.388823]]}, "relaxed_by_dft_angstrom": {"symbols": ["Mo", "Mo", "Mo", "Mo", "Mo", "Mo", "Mo", "Mo", "Mo", "Mo", "Mo", "Mo", "Mo", "Mo", "Mo", "Mo", "Mo", "Mo", "Mo", "Mo", "Mo", "Mo", "Mo", "Mo", "Mo", "Mo", "Mo", "Mo", "Mo", "Mo", "Mo", "Mo", "Mo", "Mo", "Mo", "Mo", "Mo", "Mo", "Mo", "Mo", "Mo", "Mo", "Mo", "Mo", "Mo", "Mo", "Mo", "Mo", "Mo", "Mo", "Mo", "Mo", "Mo", "Mo", "Mo", "Mo", "Mo", "Mo", "Mo", "Mo", "Mo", "Mo", "Mo", "Mo", "Mo", "Mo", "Mo", "Mo", "Mo", "Mo", "Mo", "Mo", "Mo", "Mo", "Mo", "Mo", "Mo", "Mo", "Mo", "Mo", "Mo", "Mo", "Mo", "Mo", "Mo", "Mo", "Mo", "Mo", "Mo", "Mo", "Mo", "Mo", "Mo", "Mo", "Mo", "Mo"], "cell": [[8.912657, 0.0, 0.0], [4.456328, 7.718587, 0.0], [-1.931076, 0.771859, 22.430559]], "positions": [[-0.900266, 1.562659, 17.299248], [1.403379, 2.722577, 18.505559], [3.626514, 4.017454, 19.21225], [-0.82319, 1.432791, 20.157596], [1.39836, 2.728034, 21.085466], [3.630454, 4.008203, 21.99138], [1.105607, 0.66361, 0.463664], [3.337702, 1.943779, 1.369579], [5.559251, 3.239023, 2.297448], [1.109548, 0.654359, 3.242795], [3.332682, 1.949237, 3.949485], [5.636327, 3.109155, 5.155797], [1.253321, 2.978602, 16.075356], [5.714002, 8.118224, 15.353528], [3.479322, 1.69687, 14.428457], [1.25583, 2.973703, 13.498294], [5.709014, 8.126909, 12.601157], [3.481327, 1.693572, 11.690782], [1.254734, 2.978241, 10.764262], [1.255211, 0.404198, 9.853887], [3.480231, 1.69811, 8.95675], [1.256739, 2.974943, 8.026587], [1.250223, 0.412883, 7.101516], [3.48274, 1.693211, 6.379689], [1.327898, 5.421952, 17.299248], [3.631543, 6.58187, 18.505559], [5.854678, 7.876748, 19.21225], [1.404974, 5.292084, 20.157596], [3.626524, 6.587328, 21.085466], [5.858618, 7.867497, 21.99138], [3.333771, 4.522904, 0.463664], [5.565866, 5.803073, 1.369579], [7.787415, 7.098316, 2.297448], [3.337712, 4.513653, 3.242795], [5.560846, 5.80853, 3.949485], [7.864491, 6.968448, 5.155797], [3.481485, 6.837896, 16.075356], [3.485838, 4.258931, 15.353528], [5.707486, 5.556164, 14.428457], [3.483994, 6.832996, 13.498294], [3.48085, 4.267615, 12.601157], [5.709491, 5.552866, 11.690782], [3.482898, 6.837535, 10.764262], [3.483375, 4.263492, 9.853887], [5.708395, 5.557404, 8.95675], [3.484903, 6.834237, 8.026587], [3.478387, 4.272176, 7.101516], [5.710904, 5.552505, 6.379689], [3.556062, 1.562659, 17.299248], [5.859707, 2.722577, 18.505559], [8.082842, 4.017454, 19.21225], [3.633139, 1.432791, 20.157596], [5.854688, 2.728034, 21.085466], [8.086783, 4.008203, 21.99138], [5.561936, 0.66361, 0.463664], [7.79403, 1.943779, 1.369579], [10.01558, 3.239023, 2.297448], [5.565876, 0.654359, 3.242795], [7.789011, 1.949237, 3.949485], [10.092656, 3.109155, 5.155797], [5.70965, 2.978602, 16.075356], [10.17033, 8.118224, 15.353528], [7.935651, 1.69687, 14.428457], [5.712159, 2.973703, 13.498294], [10.165342, 8.126909, 12.601157], [7.937656, 1.693572, 11.690782], [5.711063, 2.978241, 10.764262], [5.71154, 0.404198, 9.853887], [7.936559, 1.69811, 8.95675], [5.713068, 2.974943, 8.026587], [5.706552, 0.412883, 7.101516], [7.939069, 1.693211, 6.379689], [5.784226, 5.421952, 17.299248], [8.087871, 6.58187, 18.505559], [10.311006, 7.876748, 19.21225], [5.861303, 5.292084, 20.157596], [8.082852, 6.587328, 21.085466], [10.314947, 7.867497, 21.99138], [7.7901, 4.522904, 0.463664], [10.022194, 5.803073, 1.369579], [12.243744, 7.098316, 2.297448], [7.79404, 4.513653, 3.242795], [10.017175, 5.80853, 3.949485], [12.32082, 6.968448, 5.155797], [7.937814, 6.837896, 16.075356], [7.942166, 4.258931, 15.353528], [10.163815, 5.556164, 14.428457], [7.940323, 6.832996, 13.498294], [7.937178, 4.267615, 12.601157], [10.16582, 5.552866, 11.690782], [7.939227, 6.837535, 10.764262], [7.939704, 4.263492, 9.853887], [10.164723, 5.557404, 8.95675], [7.941232, 6.834237, 8.026587], [7.934716, 4.272176, 7.101516], [10.167233, 5.552505, 6.379689]]}}, {"cell": "Σ3(111) tilt boundary with one Bi", "site": "in place of one Mo, 0.0 Å from site 3, 14 neighbours at 2.88–3.35 Å and the next at 4.45", "energy_from_the_grain_eV": -1.838, "k_mesh": [5, 5, 2], "energy_eV": -484314.39610426937, "stress_GPa": [[0.8579, 0.0006, 0.1639], [0.0006, 0.8425, -0.2944], [0.1639, -0.2944, -0.6999]], "total_site_moment_bohr_magnetons": 0.0, "start_made_by": "relaxation in the learned potential PET-OMat", "start_angstrom": {"symbols": ["Mo", "Mo", "Mo", "Mo", "Mo", "Mo", "Mo", "Mo", "Mo", "Mo", "Mo", "Mo", "Mo", "Mo", "Mo", "Mo", "Mo", "Mo", "Mo", "Mo", "Mo", "Mo", "Mo", "Mo", "Mo", "Mo", "Mo", "Mo", "Mo", "Mo", "Mo", "Mo", "Mo", "Mo", "Mo", "Mo", "Mo", "Mo", "Mo", "Mo", "Mo", "Mo", "Mo", "Mo", "Mo", "Mo", "Mo", "Mo", "Bi", "Mo", "Mo", "Mo", "Mo", "Mo", "Mo", "Mo", "Mo", "Mo", "Mo", "Mo", "Mo", "Mo", "Mo", "Mo", "Mo", "Mo", "Mo", "Mo", "Mo", "Mo", "Mo", "Mo", "Mo", "Mo", "Mo", "Mo", "Mo", "Mo", "Mo", "Mo", "Mo", "Mo", "Mo", "Mo", "Mo", "Mo", "Mo", "Mo", "Mo", "Mo", "Mo", "Mo", "Mo", "Mo", "Mo", "Mo"], "cell": [[8.912657, 0.0, 0.0], [4.456328, 7.718587, 0.0], [-1.931076, 0.771859, 22.430559]], "positions": [[-0.896734, 1.529689, 17.311256], [1.324597, 2.78882, 18.574904], [3.618266, 4.068512, 19.257931], [-0.831559, 1.453032, 20.207401], [1.376507, 2.767644, 21.122636], [3.624123, 4.042289, 22.020218], [1.098884, 0.689839, 0.491947], [3.332216, 1.973529, 1.393655], [5.553584, 3.264221, 2.318925], [1.104036, 0.68195, 3.265115], [3.325629, 1.979847, 3.964408], [5.636845, 3.116147, 5.163089], [1.231503, 2.985267, 16.070674], [5.701252, 8.088978, 15.309301], [3.48665, 1.67796, 14.35058], [1.25272, 2.960642, 13.480809], [5.713665, 8.106123, 12.578456], [3.489127, 1.673605, 11.682918], [1.261724, 2.959001, 10.752703], [1.264999, 0.387684, 9.843274], [3.486392, 1.681279, 8.944997], [1.26232, 2.957671, 8.020753], [1.255046, 0.397516, 7.095848], [3.489074, 1.677342, 6.383633], [1.361566, 5.444942, 17.303046], [3.619468, 6.621126, 18.51714], [5.828871, 7.895626, 19.2649], [1.40642, 5.330633, 20.20114], [3.620575, 6.616014, 21.103479], [5.849594, 7.896013, 22.023978], [3.330531, 4.555472, 0.491237], [5.5597, 5.832372, 1.391454], [7.785382, 7.12977, 2.319217], [3.332747, 4.542628, 3.264443], [5.555651, 5.837607, 3.963197], [7.863999, 6.972664, 5.163706], [3.494315, 6.810635, 16.0762], [3.492444, 4.262705, 15.304074], [5.705434, 5.540712, 14.38821], [3.490254, 6.81531, 13.489491], [3.488139, 4.2505, 12.575845], [5.71316, 5.535293, 11.672908], [3.489769, 6.819, 10.751023], [3.490174, 4.241303, 9.843158], [5.714241, 5.540076, 8.949176], [3.491116, 6.81655, 8.022324], [3.483956, 4.257394, 7.095331], [5.7163, 5.53758, 6.381909], [3.563473, 1.573241, 17.301694], [5.910347, 2.773311, 18.54371], [8.062935, 4.064777, 19.228026], [3.627663, 1.462533, 20.245391], [5.859852, 2.766292, 21.117627], [8.078459, 4.041034, 22.019896], [5.555015, 0.694456, 0.481992], [7.78662, 1.9739, 1.391599], [10.009256, 3.269125, 2.31908], [5.560676, 0.682422, 3.276789], [7.785568, 1.979843, 3.964792], [10.09293, 3.114832, 5.163402], [5.765849, 3.002933, 16.043299], [10.195808, 8.087718, 15.318601], [7.945501, 1.664462, 14.403539], [5.732999, 2.961436, 13.475035], [10.176536, 8.105484, 12.583421], [7.945411, 1.669641, 11.67515], [5.718539, 2.958692, 10.751296], [5.71581, 0.387474, 9.843551], [7.943153, 1.680386, 8.950659], [5.720016, 2.958059, 8.021005], [5.712712, 0.397135, 7.096171], [7.944215, 1.677, 6.382941], [5.752412, 5.447573, 17.295373], [8.089348, 6.573284, 18.522258], [10.322511, 7.895495, 19.271528], [5.844449, 5.330558, 20.193518], [8.07574, 6.605549, 21.114504], [10.310197, 7.896537, 22.027515], [7.779915, 4.555396, 0.490027], [10.01528, 5.833528, 1.391071], [12.233601, 7.130202, 2.319696], [7.788178, 4.542466, 3.263288], [10.011734, 5.83609, 3.964949], [12.321811, 6.973288, 5.1638], [7.936405, 6.739, 16.019233], [7.961418, 4.221702, 15.347151], [10.182127, 5.540295, 14.396647], [7.948031, 6.796677, 13.469752], [7.946494, 4.245408, 12.583179], [10.177247, 5.535076, 11.673971], [7.946843, 6.818595, 10.749252], [7.946843, 4.244509, 9.842856], [10.17179, 5.539687, 8.950201], [7.947529, 6.815768, 8.021099], [7.940101, 4.256623, 7.096094], [10.173203, 5.537184, 6.383267]]}, "relaxed_by_dft_angstrom": {"symbols": ["Mo", "Mo", "Mo", "Mo", "Mo", "Mo", "Mo", "Mo", "Mo", "Mo", "Mo", "Mo", "Mo", "Mo", "Mo", "Mo", "Mo", "Mo", "Mo", "Mo", "Mo", "Mo", "Mo", "Mo", "Mo", "Mo", "Mo", "Mo", "Mo", "Mo", "Mo", "Mo", "Mo", "Mo", "Mo", "Mo", "Mo", "Mo", "Mo", "Mo", "Mo", "Mo", "Mo", "Mo", "Mo", "Mo", "Mo", "Mo", "Bi", "Mo", "Mo", "Mo", "Mo", "Mo", "Mo", "Mo", "Mo", "Mo", "Mo", "Mo", "Mo", "Mo", "Mo", "Mo", "Mo", "Mo", "Mo", "Mo", "Mo", "Mo", "Mo", "Mo", "Mo", "Mo", "Mo", "Mo", "Mo", "Mo", "Mo", "Mo", "Mo", "Mo", "Mo", "Mo", "Mo", "Mo", "Mo", "Mo", "Mo", "Mo", "Mo", "Mo", "Mo", "Mo", "Mo", "Mo"], "cell": [[8.912657, 0.0, 0.0], [4.456328, 7.718587, 0.0], [-1.931076, 0.771859, 22.430559]], "positions": [[-0.900342, 1.522631, 17.305768], [1.303332, 2.817788, 18.578267], [3.605799, 4.084988, 19.284172], [-0.845877, 1.476647, 20.203414], [1.362946, 2.786853, 21.141047], [3.611375, 4.057212, 22.019064], [1.086397, 0.708102, 0.506796], [3.322194, 1.987978, 1.398997], [5.542452, 3.279475, 2.327793], [1.093948, 0.69358, 3.276719], [3.3165, 1.994515, 3.969224], [5.636055, 3.119045, 5.165351], [1.240994, 2.96037, 16.054943], [5.713741, 8.070387, 15.286837], [3.500454, 1.656328, 14.36922], [1.258121, 2.948688, 13.458895], [5.728724, 8.090558, 12.580185], [3.499824, 1.65861, 11.664692], [1.271445, 2.945271, 10.747063], [1.274671, 0.374964, 9.83567], [3.494126, 1.67024, 8.942556], [1.26973, 2.94635, 8.010847], [1.26015, 0.387292, 7.08632], [3.498043, 1.665992, 6.380694], [1.3677, 5.451341, 17.302894], [3.6046, 6.64056, 18.526815], [5.817013, 7.913673, 19.294398], [1.38882, 5.350621, 20.19827], [3.613027, 6.629657, 21.118471], [5.840203, 7.918234, 22.020662], [3.318291, 4.575296, 0.506605], [5.549359, 5.849183, 1.388144], [7.774887, 7.147541, 2.329778], [3.322897, 4.555118, 3.27398], [5.549703, 5.847371, 3.96873], [7.862378, 6.974691, 5.165117], [3.505957, 6.79225, 16.064098], [3.505288, 4.247877, 15.278882], [5.721452, 5.518573, 14.390152], [3.499104, 6.804298, 13.475025], [3.500014, 4.229616, 12.578264], [5.72395, 5.519748, 11.662175], [3.499649, 6.805014, 10.754125], [3.499352, 4.228125, 9.834794], [5.722085, 5.528926, 8.944871], [3.498872, 6.805542, 8.015578], [3.489575, 4.248862, 7.08664], [5.723559, 5.527625, 6.380643], [3.557746, 1.571461, 17.29764], [5.893314, 2.801633, 18.555719], [8.054545, 4.077576, 19.253459], [3.611927, 1.484578, 20.222812], [5.854177, 2.787758, 21.137246], [8.066265, 4.060324, 22.027009], [5.543366, 0.71335, 0.502588], [7.776953, 1.987956, 1.397898], [10.000246, 3.284428, 2.328174], [5.550796, 0.694605, 3.288121], [7.776958, 1.996317, 3.968825], [10.091725, 3.118443, 5.164531], [5.784584, 2.974296, 16.032967], [10.205738, 8.07128, 15.299605], [7.958247, 1.65131, 14.402073], [5.749127, 2.948504, 13.454937], [10.184271, 8.090403, 12.581955], [7.956456, 1.655052, 11.662027], [5.727148, 2.945097, 10.745106], [5.723935, 0.375023, 9.836814], [7.95144, 1.668064, 8.945952], [5.728097, 2.946914, 8.012482], [5.719304, 0.386004, 7.088128], [7.950377, 1.66405, 6.379128], [5.744151, 5.451541, 17.299551], [8.069621, 6.59353, 18.537562], [10.312425, 7.911794, 19.306994], [5.834485, 5.349525, 20.190056], [8.064223, 6.61474, 21.134216], [10.29506, 7.918286, 22.02299], [7.768771, 4.574364, 0.506003], [10.006055, 5.850266, 1.397045], [12.22447, 7.146531, 2.332443], [7.779085, 4.555065, 3.271334], [10.001764, 5.848482, 3.970642], [12.323282, 6.97407, 5.16433], [7.955807, 6.713334, 16.01372], [7.968513, 4.210065, 15.328113], [10.191024, 5.516518, 14.39625], [7.959896, 6.777293, 13.452002], [7.957193, 4.228938, 12.574612], [10.187935, 5.519217, 11.662443], [7.955836, 6.805847, 10.744524], [7.955711, 4.232212, 9.834975], [10.180362, 5.528396, 8.946339], [7.955044, 6.804532, 8.013964], [7.946319, 4.246029, 7.090173], [10.18091, 5.528585, 6.381794]]}}, {"cell": "Σ3(111) tilt boundary with one Bi", "site": "in place of one Mo, 0.4 Å from site 2, 10 neighbours at 2.74–3.19 Å and the next at 3.42", "energy_from_the_grain_eV": -1.239, "k_mesh": [5, 5, 2], "energy_eV": -484313.8137356394, "stress_GPa": [[0.8407, 0.0038, 0.1778], [0.0038, 0.8354, -0.3616], [0.1778, -0.3616, -0.2901]], "total_site_moment_bohr_magnetons": 0.0, "start_made_by": "relaxation in the learned potential PET-OMat", "start_angstrom": {"symbols": ["Mo", "Mo", "Mo", "Mo", "Mo", "Mo", "Mo", "Mo", "Mo", "Mo", "Mo", "Mo", "Mo", "Mo", "Mo", "Mo", "Mo", "Mo", "Mo", "Mo", "Mo", "Mo", "Mo", "Mo", "Mo", "Mo", "Mo", "Mo", "Mo", "Mo", "Mo", "Mo", "Mo", "Mo", "Mo", "Mo", "Mo", "Mo", "Mo", "Mo", "Mo", "Mo", "Mo", "Mo", "Mo", "Mo", "Mo", "Mo", "Mo", "Mo", "Mo", "Mo", "Mo", "Mo", "Mo", "Mo", "Mo", "Mo", "Mo", "Mo", "Mo", "Mo", "Mo", "Mo", "Mo", "Mo", "Mo", "Mo", "Mo", "Mo", "Mo", "Mo", "Mo", "Mo", "Mo", "Mo", "Mo", "Mo", "Mo", "Mo", "Mo", "Bi", "Mo", "Mo", "Mo", "Mo", "Mo", "Mo", "Mo", "Mo", "Mo", "Mo", "Mo", "Mo", "Mo", "Mo"], "cell": [[8.912657, 0.0, 0.0], [4.456328, 7.718587, 0.0], [-1.931076, 0.771859, 22.430559]], "positions": [[-0.895986, 1.564233, 17.295507], [1.42814, 2.704185, 18.497208], [3.651712, 3.998462, 19.200349], [-0.800435, 1.409415, 20.143997], [1.425128, 2.70617, 21.073218], [3.652547, 3.979896, 21.981484], [1.130807, 0.635795, 0.427708], [3.366022, 1.919131, 1.364058], [5.555226, 3.191088, 2.266216], [1.147744, 0.62872, 3.205673], [3.367486, 1.916649, 3.966611], [5.579931, 3.064997, 5.194915], [1.234629, 3.000024, 16.077387], [5.696025, 8.139519, 15.360801], [3.458958, 1.720608, 14.434926], [1.236035, 2.997536, 13.505751], [5.687416, 8.151702, 12.611568], [3.459317, 1.720301, 11.702547], [1.23343, 3.005, 10.779659], [1.22686, 0.430632, 9.867977], [3.456711, 1.727801, 8.970636], [1.238001, 3.002474, 8.059738], [1.213375, 0.43931, 7.12581], [3.452121, 1.736804, 6.401187], [1.330842, 5.420481, 17.29584], [3.664836, 6.558401, 18.497157], [5.879885, 7.858228, 19.200169], [1.431396, 5.275173, 20.144641], [3.650698, 6.566026, 21.065995], [5.88725, 7.850909, 21.980073], [3.362825, 4.501737, 0.430348], [5.603903, 5.772188, 1.33787], [7.818427, 7.113755, 2.263458], [3.370481, 4.481512, 3.211018], [5.46042, 5.857607, 3.957254], [7.870568, 7.04998, 5.18808], [3.460847, 6.860722, 16.078489], [3.46784, 4.281223, 15.360723], [5.687251, 5.580037, 14.436918], [3.463652, 6.857582, 13.504739], [3.460049, 4.293925, 12.611725], [5.68754, 5.579713, 11.704242], [3.459657, 6.866194, 10.776799], [3.459918, 4.298801, 9.869114], [5.68295, 5.588428, 8.977451], [3.458203, 6.867637, 8.021602], [3.453333, 4.318165, 7.1282], [5.700115, 5.573315, 6.406296], [3.558855, 1.563718, 17.29564], [5.884739, 2.713128, 18.496835], [8.108966, 3.998118, 19.201462], [3.663922, 1.409039, 20.142904], [5.881835, 2.703573, 21.063767], [8.121339, 3.980294, 21.982885], [5.59519, 0.63549, 0.425055], [7.822779, 1.927051, 1.338203], [10.082842, 3.190717, 2.270805], [5.590556, 0.629599, 3.198492], [7.819175, 1.763302, 3.941369], [10.156325, 3.068024, 5.197957], [5.690191, 2.998861, 16.075685], [10.153067, 8.139869, 15.360394], [7.91604, 1.720324, 14.435776], [5.691367, 2.997795, 13.504976], [10.144644, 8.152137, 12.611001], [7.915528, 1.720575, 11.703659], [5.686706, 3.004743, 10.778678], [5.692286, 0.430836, 9.866819], [7.912537, 1.727194, 8.972586], [5.680199, 3.00204, 8.055925], [5.695008, 0.438248, 7.122575], [7.916081, 1.761909, 6.401564], [5.788871, 5.421017, 17.292251], [8.103579, 6.558097, 18.496863], [10.336444, 7.857741, 19.183891], [5.888262, 5.269885, 20.171073], [8.11199, 6.565469, 21.064516], [10.343252, 7.843088, 21.983672], [7.820128, 4.498451, 0.422651], [10.042456, 5.772315, 1.339086], [12.275079, 7.068883, 2.225007], [7.830877, 4.475993, 3.686979], [10.180274, 5.859902, 3.953571], [12.315981, 6.983925, 5.126235], [7.920837, 6.861108, 16.076472], [7.924362, 4.280798, 15.360624], [10.144191, 5.579147, 14.435842], [7.920177, 6.858196, 13.505008], [7.915693, 4.29357, 12.614151], [10.143624, 5.579701, 11.704364], [7.916507, 6.867904, 10.778006], [7.915618, 4.293916, 9.877003], [10.141477, 5.588072, 8.97589], [7.915518, 6.877358, 8.051101], [7.908187, 4.307476, 7.172958], [10.119572, 5.566404, 6.405545]]}, "relaxed_by_dft_angstrom": {"symbols": ["Mo", "Mo", "Mo", "Mo", "Mo", "Mo", "Mo", "Mo", "Mo", "Mo", "Mo", "Mo", "Mo", "Mo", "Mo", "Mo", "Mo", "Mo", "Mo", "Mo", "Mo", "Mo", "Mo", "Mo", "Mo", "Mo", "Mo", "Mo", "Mo", "Mo", "Mo", "Mo", "Mo", "Mo", "Mo", "Mo", "Mo", "Mo", "Mo", "Mo", "Mo", "Mo", "Mo", "Mo", "Mo", "Mo", "Mo", "Mo", "Mo", "Mo", "Mo", "Mo", "Mo", "Mo", "Mo", "Mo", "Mo", "Mo", "Mo", "Mo", "Mo", "Mo", "Mo", "Mo", "Mo", "Mo", "Mo", "Mo", "Mo", "Mo", "Mo", "Mo", "Mo", "Mo", "Mo", "Mo", "Mo", "Mo", "Mo", "Mo", "Mo", "Bi", "Mo", "Mo", "Mo", "Mo", "Mo", "Mo", "Mo", "Mo", "Mo", "Mo", "Mo", "Mo", "Mo", "Mo"], "cell": [[8.912657, 0.0, 0.0], [4.456328, 7.718587, 0.0], [-1.931076, 0.771859, 22.430559]], "positions": [[-0.895859, 1.565136, 17.293989], [1.429896, 2.690681, 18.49173], [3.653663, 3.983949, 19.193673], [-0.79957, 1.394641, 20.133132], [1.43083, 2.692135, 21.070192], [3.654464, 3.962571, 21.964136], [1.135816, 0.618862, 0.431503], [3.370984, 1.903064, 1.339925], [5.554263, 3.166862, 2.264053], [1.156219, 0.616544, 3.180499], [3.37581, 1.900036, 3.971229], [5.588431, 3.081513, 5.195895], [1.232946, 3.009619, 16.076479], [5.694115, 8.1471, 15.366548], [3.454341, 1.731129, 14.434678], [1.233663, 3.007294, 13.510235], [5.681725, 8.162064, 12.617713], [3.454525, 1.731954, 11.704583], [1.229985, 3.017787, 10.787853], [1.215779, 0.442801, 9.871244], [3.451266, 1.739993, 8.978627], [1.231981, 3.020199, 8.066515], [1.21216, 0.454278, 7.13197], [3.449615, 1.74564, 6.411714], [1.329567, 5.423323, 17.29066], [3.673552, 6.545633, 18.493254], [5.885577, 7.849933, 19.198169], [1.436204, 5.266138, 20.131922], [3.653742, 6.552329, 21.062123], [5.893335, 7.839242, 21.961074], [3.368985, 4.487417, 0.433781], [5.610692, 5.757333, 1.331173], [7.826695, 7.105557, 2.260559], [3.374308, 4.460901, 3.18243], [5.471379, 5.83443, 3.961739], [7.867708, 7.026553, 5.200905], [3.452202, 6.870561, 16.080364], [3.467937, 4.28898, 15.365706], [5.683939, 5.5899, 14.446101], [3.461065, 6.866917, 13.504398], [3.456133, 4.306419, 12.617434], [5.685355, 5.590482, 11.70874], [3.453838, 6.879347, 10.785055], [3.453774, 4.318982, 9.872234], [5.675341, 5.602423, 8.987707], [3.451412, 6.885027, 8.000575], [3.449826, 4.325018, 7.134137], [5.710604, 5.585748, 6.413352], [3.557414, 1.565516, 17.290374], [5.889286, 2.709009, 18.496033], [8.11588, 3.985145, 19.196398], [3.671782, 1.394439, 20.130162], [5.887013, 2.687865, 21.063562], [8.13079, 3.963453, 21.966807], [5.603438, 0.618362, 0.429622], [7.827219, 1.922787, 1.339367], [10.096894, 3.168032, 2.270387], [5.592357, 0.616538, 3.17659], [7.82867, 1.739734, 3.955971], [10.152367, 3.077952, 5.199035], [5.68544, 3.000159, 16.07723], [10.151311, 8.148834, 15.356851], [7.913638, 1.730853, 14.440979], [5.687306, 3.008314, 13.508253], [10.14071, 8.163212, 12.616854], [7.911444, 1.734922, 11.709565], [5.678244, 3.017634, 10.787552], [5.690751, 0.44338, 9.870008], [7.908516, 1.735588, 8.988947], [5.674596, 3.021056, 8.063757], [5.688071, 0.453332, 7.130245], [7.907615, 1.800468, 6.417877], [5.789117, 5.420233, 17.300495], [8.099268, 6.542568, 18.492979], [10.340665, 7.845425, 19.173709], [5.892223, 5.255824, 20.166701], [8.119434, 6.552074, 21.062832], [10.348463, 7.828695, 21.982278], [7.8253, 4.482116, 0.431576], [10.041716, 5.756349, 1.335509], [12.283609, 7.050763, 2.240987], [7.834883, 4.462468, 3.625463], [10.192351, 5.83816, 3.961227], [12.31437, 6.986067, 5.090509], [7.92334, 6.873901, 16.07688], [7.920284, 4.289536, 15.364434], [10.140413, 5.587943, 14.439194], [7.915921, 6.868012, 13.508352], [7.91009, 4.304306, 12.621169], [10.136526, 5.58984, 11.708944], [7.910703, 6.883799, 10.788006], [7.910154, 4.307549, 9.873835], [10.140336, 5.601462, 8.98863], [7.908925, 6.890803, 8.063526], [7.904172, 4.319375, 7.202733], [10.093987, 5.578898, 6.416803]]}}, {"cell": "Σ3(111) tilt boundary with one Bi", "site": "in place of one Mo, 0.1 Å from site 1, with like sites only 2.45 Å apart, 11 neighbours at 2.59–3.08 Å and the next at 4.04", "energy_from_the_grain_eV": -0.613, "k_mesh": [5, 5, 2], "energy_eV": -484313.15297806, "stress_GPa": [[0.7376, 0.0196, 0.0734], [0.0196, 0.8136, -0.1266], [0.0734, -0.1266, -1.0497]], "total_site_moment_bohr_magnetons": 0.0, "start_made_by": "relaxation in the learned potential PET-OMat", "start_angstrom": {"symbols": ["Mo", "Mo", "Mo", "Mo", "Mo", "Mo", "Mo", "Mo", "Mo", "Mo", "Mo", "Mo", "Mo", "Mo", "Mo", "Mo", "Mo", "Mo", "Mo", "Mo", "Mo", "Mo", "Mo", "Mo", "Mo", "Mo", "Mo", "Mo", "Mo", "Mo", "Mo", "Mo", "Mo", "Mo", "Mo", "Mo", "Mo", "Mo", "Mo", "Mo", "Mo", "Mo", "Mo", "Mo", "Mo", "Mo", "Mo", "Mo", "Mo", "Mo", "Mo", "Mo", "Mo", "Mo", "Mo", "Mo", "Mo", "Mo", "Mo", "Mo", "Mo", "Mo", "Mo", "Mo", "Mo", "Mo", "Mo", "Mo", "Mo", "Mo", "Mo", "Mo", "Mo", "Mo", "Mo", "Mo", "Mo", "Mo", "Mo", "Mo", "Mo", "Mo", "Bi", "Mo", "Mo", "Mo", "Mo", "Mo", "Mo", "Mo", "Mo", "Mo", "Mo", "Mo", "Mo", "Mo"], "cell": [[8.912657, 0.0, 0.0], [4.456328, 7.718587, 0.0], [-1.931076, 0.771859, 22.430559]], "positions": [[-0.897802, 1.562829, 17.29595], [1.425831, 2.698178, 18.494541], [3.650828, 3.994291, 19.192331], [-0.797197, 1.4066, 20.138383], [1.418536, 2.698221, 21.067594], [3.658292, 3.979649, 21.96553], [1.134641, 0.632041, 0.461533], [3.349753, 1.904704, 1.332958], [5.590814, 3.205447, 2.256752], [1.140216, 0.622701, 3.222238], [3.368315, 1.917768, 3.93766], [5.637351, 3.11189, 5.184005], [1.235435, 3.005436, 16.080362], [5.696105, 8.144954, 15.368], [3.459939, 1.725358, 14.442484], [1.236136, 2.999502, 13.513833], [5.688303, 8.157242, 12.621425], [3.461326, 1.726097, 11.713456], [1.232775, 3.008709, 10.792061], [1.232099, 0.437999, 9.891754], [3.458017, 1.733877, 8.980817], [1.231525, 3.002058, 8.077899], [1.222342, 0.456583, 7.161436], [3.44565, 1.726519, 6.392569], [1.331728, 5.421647, 17.296723], [3.65544, 6.559396, 18.49494], [5.881198, 7.852591, 19.193712], [1.431675, 5.265293, 20.135289], [3.652426, 6.566537, 21.067725], [5.884244, 7.83975, 21.954905], [3.371279, 4.487621, 0.433954], [5.594192, 5.790938, 1.333501], [7.803038, 7.074721, 2.268593], [3.46491, 4.429353, 3.180648], [5.591118, 5.768194, 3.940308], [7.770135, 7.015545, 5.22485], [3.462708, 6.863416, 16.080261], [3.469181, 4.284933, 15.366839], [5.688255, 5.584502, 14.442732], [3.467137, 6.863606, 13.513584], [3.461901, 4.297228, 12.623115], [5.687842, 5.582767, 11.713747], [3.462603, 6.871274, 10.791126], [3.4652, 4.29548, 9.885179], [5.684788, 5.591937, 8.979302], [3.464901, 6.875705, 8.072643], [3.460747, 4.306323, 7.142645], [5.68363, 5.608321, 6.396089], [3.559117, 1.563905, 17.296253], [5.884656, 2.698606, 18.494661], [8.107195, 3.996459, 19.192878], [3.659134, 1.408284, 20.134922], [5.886961, 2.697801, 21.067769], [8.114655, 3.976486, 21.95746], [5.589894, 0.64328, 0.43067], [7.838969, 1.904858, 1.333511], [10.045273, 3.188972, 2.271664], [5.59347, 0.723339, 3.172027], [7.813524, 1.918167, 3.936586], [10.099421, 3.006399, 5.234167], [5.691013, 3.004764, 16.080637], [10.153987, 8.144871, 15.366124], [7.916515, 1.725055, 14.443622], [5.692673, 3.002583, 13.51173], [10.145182, 8.158884, 12.622521], [7.9149, 1.72574, 11.713908], [5.688418, 3.011564, 10.788969], [5.688169, 0.443207, 9.883667], [7.910785, 1.734277, 8.982964], [5.687873, 3.013547, 8.046638], [5.682982, 0.45788, 7.153214], [7.921038, 1.72795, 6.390332], [5.786239, 5.421309, 17.296381], [8.111906, 6.55796, 18.481689], [10.333664, 7.852901, 19.193713], [5.886314, 5.265132, 20.135457], [8.109315, 6.559585, 21.053299], [10.344654, 7.839692, 21.956283], [7.809897, 4.488249, 0.432162], [10.049941, 5.774201, 1.263045], [12.287545, 7.074799, 2.271167], [7.733547, 4.436967, 3.177317], [10.056264, 5.766286, 3.981839], [12.415135, 7.008341, 5.225738], [7.919967, 6.864369, 16.073262], [7.925136, 4.284509, 15.366783], [10.144703, 5.584451, 14.439806], [7.917973, 6.863611, 13.509736], [7.915312, 4.296817, 12.622943], [10.144777, 5.584185, 11.72909], [7.915067, 6.871527, 10.790566], [7.911995, 4.295862, 9.885249], [10.141731, 5.590049, 9.035696], [7.910882, 6.875097, 8.070904], [7.903898, 4.30582, 7.147611], [10.14603, 5.572865, 6.54629]]}, "relaxed_by_dft_angstrom": {"symbols": ["Mo", "Mo", "Mo", "Mo", "Mo", "Mo", "Mo", "Mo", "Mo", "Mo", "Mo", "Mo", "Mo", "Mo", "Mo", "Mo", "Mo", "Mo", "Mo", "Mo", "Mo", "Mo", "Mo", "Mo", "Mo", "Mo", "Mo", "Mo", "Mo", "Mo", "Mo", "Mo", "Mo", "Mo", "Mo", "Mo", "Mo", "Mo", "Mo", "Mo", "Mo", "Mo", "Mo", "Mo", "Mo", "Mo", "Mo", "Mo", "Mo", "Mo", "Mo", "Mo", "Mo", "Mo", "Mo", "Mo", "Mo", "Mo", "Mo", "Mo", "Mo", "Mo", "Mo", "Mo", "Mo", "Mo", "Mo", "Mo", "Mo", "Mo", "Mo", "Mo", "Mo", "Mo", "Mo", "Mo", "Mo", "Mo", "Mo", "Mo", "Mo", "Mo", "Bi", "Mo", "Mo", "Mo", "Mo", "Mo", "Mo", "Mo", "Mo", "Mo", "Mo", "Mo", "Mo", "Mo"], "cell": [[8.912657, 0.0, 0.0], [4.456328, 7.718587, 0.0], [-1.931076, 0.771859, 22.430559]], "positions": [[-0.898105, 1.563618, 17.294787], [1.426345, 2.685068, 18.490165], [3.654239, 3.987439, 19.189174], [-0.794665, 1.399582, 20.135642], [1.420251, 2.696865, 21.067404], [3.659649, 3.976075, 21.959977], [1.136439, 0.627858, 0.471409], [3.3354, 1.899487, 1.330728], [5.591735, 3.203943, 2.227853], [1.13768, 0.624192, 3.279652], [3.391523, 1.93241, 3.941415], [5.637573, 3.114462, 5.157021], [1.234249, 3.014005, 16.081649], [5.694588, 8.149971, 15.375251], [3.456862, 1.73031, 14.450771], [1.235051, 3.003316, 13.516558], [5.685097, 8.162097, 12.626115], [3.459065, 1.727802, 11.714029], [1.230742, 3.014371, 10.797131], [1.230889, 0.440318, 9.891872], [3.456251, 1.731538, 8.998472], [1.231399, 3.005009, 8.076417], [1.223815, 0.451891, 7.172909], [3.442951, 1.718064, 6.397372], [1.33088, 5.422072, 17.288616], [3.660433, 6.554918, 18.492324], [5.883298, 7.846666, 19.203826], [1.435592, 5.258015, 20.121753], [3.652171, 6.560466, 21.067591], [5.883935, 7.836363, 21.944929], [3.373506, 4.484738, 0.428867], [5.591682, 5.80424, 1.33265], [7.806629, 7.072266, 2.291569], [3.461813, 4.433544, 3.153567], [5.59117, 5.744696, 3.948513], [7.807564, 6.995911, 5.250507], [3.458564, 6.867649, 16.082385], [3.468911, 4.289203, 15.369654], [5.685515, 5.591735, 14.44994], [3.465163, 6.866882, 13.51708], [3.459314, 4.301486, 12.628765], [5.686629, 5.586803, 11.714514], [3.458502, 6.873205, 10.796851], [3.462258, 4.297003, 9.885181], [5.685896, 5.592197, 8.998859], [3.463017, 6.874145, 8.07753], [3.473039, 4.29762, 7.154539], [5.688027, 5.612522, 6.406488], [3.559422, 1.56207, 17.296572], [5.890395, 2.687882, 18.491574], [8.10995, 3.991182, 19.195636], [3.661736, 1.402514, 20.121107], [5.887704, 2.694854, 21.067723], [8.116358, 3.970188, 21.947796], [5.590175, 0.64194, 0.424342], [7.850234, 1.898372, 1.329701], [10.045209, 3.190422, 2.285084], [5.588938, 0.730126, 3.139566], [7.791661, 1.932617, 3.934973], [10.101351, 3.053601, 5.234866], [5.687117, 3.012564, 16.082235], [10.152396, 8.150633, 15.370448], [7.914744, 1.730734, 14.452193], [5.690944, 3.006287, 13.513195], [10.143302, 8.163185, 12.62775], [7.914565, 1.727535, 11.714072], [5.68618, 3.015344, 10.792322], [5.688042, 0.443511, 9.884523], [7.914158, 1.732223, 8.999302], [5.688608, 3.011079, 8.046016], [5.685817, 0.46458, 7.16906], [7.92604, 1.722085, 6.389246], [5.787456, 5.421958, 17.29368], [8.114406, 6.549652, 18.476692], [10.336072, 7.846535, 19.198183], [5.888245, 5.258231, 20.122211], [8.110301, 6.555562, 21.046788], [10.348708, 7.836198, 21.946161], [7.808741, 4.485965, 0.426658], [10.046223, 5.777655, 1.220374], [12.28484, 7.073135, 2.287137], [7.727684, 4.44088, 3.148976], [10.057637, 5.766452, 3.932953], [12.380503, 6.98852, 5.238604], [7.918467, 6.869204, 16.071169], [7.922867, 4.288196, 15.370277], [10.141715, 5.591017, 14.446422], [7.917499, 6.866524, 13.51258], [7.913181, 4.301018, 12.62814], [10.143471, 5.587271, 11.719795], [7.915442, 6.873359, 10.796775], [7.913075, 4.29651, 9.885325], [10.142449, 5.588637, 9.03365], [7.915661, 6.872479, 8.078127], [7.896872, 4.29607, 7.160007], [10.14811, 5.576601, 6.510641]]}}, {"cell": "clean Σ5(310) tilt boundary", "k_mesh": [4, 3, 2], "energy_eV": -536478.7036538422, "stress_GPa": [[3.341, 0.0, -0.0], [0.0, 1.9473, -0.0], [-0.0, -0.0, 0.4191]], "total_site_moment_bohr_magnetons": 0.0, "start_made_by": "relaxation in the learned potential PET-OMat", "start_angstrom": {"symbols": ["Mo", "Mo", "Mo", "Mo", "Mo", "Mo", "Mo", "Mo", "Mo", "Mo", "Mo", "Mo", "Mo", "Mo", "Mo", "Mo", "Mo", "Mo", "Mo", "Mo", "Mo", "Mo", "Mo", "Mo", "Mo", "Mo", "Mo", "Mo", "Mo", "Mo", "Mo", "Mo", "Mo", "Mo", "Mo", "Mo", "Mo", "Mo", "Mo", "Mo", "Mo", "Mo", "Mo", "Mo", "Mo", "Mo", "Mo", "Mo", "Mo", "Mo", "Mo", "Mo", "Mo", "Mo", "Mo", "Mo", "Mo", "Mo", "Mo", "Mo", "Mo", "Mo", "Mo", "Mo", "Mo", "Mo", "Mo", "Mo", "Mo", "Mo", "Mo", "Mo", "Mo", "Mo", "Mo", "Mo", "Mo", "Mo", "Mo", "Mo", "Mo", "Mo", "Mo", "Mo", "Mo", "Mo", "Mo", "Mo", "Mo", "Mo", "Mo", "Mo", "Mo", "Mo", "Mo", "Mo", "Mo", "Mo", "Mo", "Mo", "Mo", "Mo", "Mo", "Mo", "Mo", "Mo", "Mo", "Mo"], "cell": [[9.4533, 0.0, 0.0], [0.0, 9.964653, 0.0], [0.0, 0.0, 18.447028]], "positions": [[1.595761, 3.231498, 14.533209], [3.253524, 1.236072, 15.439747], [3.229547, 4.246029, 16.446156], [1.664673, 2.236497, 17.459469], [0.089123, 0.262707, 18.42249], [3.229547, 3.235501, 0.988775], [1.677974, 1.263132, 1.995184], [1.595761, 4.250032, 2.901722], [3.5426, 2.213315, 4.105708], [1.96705, 0.285889, 13.329222], [2.338338, 3.231498, 12.125236], [0.680576, 1.236072, 11.218698], [3.855652, 4.246029, 10.212289], [2.269427, 2.236497, 9.198976], [0.693877, 0.262707, 8.235955], [3.855652, 3.235501, 7.222642], [2.256126, 1.263132, 6.216233], [2.338338, 4.250032, 5.309695], [3.171311, 8.213825, 14.533209], [4.829074, 6.218399, 15.439747], [4.805097, 9.228356, 16.446156], [3.240223, 7.218823, 17.459469], [1.664673, 5.245033, 18.42249], [4.805097, 8.217828, 0.988775], [3.253524, 6.245458, 1.995184], [3.171311, 9.232358, 2.901722], [5.11815, 7.195641, 4.105708], [3.5426, 5.268216, 13.329222], [3.913888, 8.213825, 12.125236], [2.256126, 6.218399, 11.218698], [5.431202, 9.228356, 10.212289], [3.844977, 7.218823, 9.198976], [2.269427, 5.245033, 8.235955], [5.431202, 8.217828, 7.222642], [3.831676, 6.245458, 6.216233], [3.913888, 9.232358, 5.309695], [4.746861, 3.231498, 14.533209], [6.404624, 1.236072, 15.439747], [6.380647, 4.246029, 16.446156], [4.815773, 2.236497, 17.459469], [3.240223, 0.262707, 18.42249], [6.380647, 3.235501, 0.988775], [4.829074, 1.263132, 1.995184], [4.746861, 4.250032, 2.901722], [6.6937, 2.213315, 4.105708], [5.11815, 0.285889, 13.329222], [5.489438, 3.231498, 12.125236], [3.831676, 1.236072, 11.218698], [7.006752, 4.246029, 10.212289], [5.420527, 2.236497, 9.198976], [3.844977, 0.262707, 8.235955], [7.006752, 3.235501, 7.222642], [5.407226, 1.263132, 6.216233], [5.489438, 4.250032, 5.309695], [6.322411, 8.213825, 14.533209], [7.980174, 6.218399, 15.439747], [7.956197, 9.228356, 16.446156], [6.391323, 7.218823, 17.459469], [4.815773, 5.245033, 18.42249], [7.956197, 8.217828, 0.988775], [6.404624, 6.245458, 1.995184], [6.322411, 9.232358, 2.901722], [8.26925, 7.195641, 4.105708], [6.6937, 5.268216, 13.329222], [7.064988, 8.213825, 12.125236], [5.407226, 6.218399, 11.218698], [8.582302, 9.228356, 10.212289], [6.996077, 7.218823, 9.198976], [5.420527, 5.245033, 8.235955], [8.582302, 8.217828, 7.222642], [6.982776, 6.245458, 6.216233], [7.064988, 9.232358, 5.309695], [7.897961, 3.231498, 14.533209], [0.102424, 1.236072, 15.439747], [0.078447, 4.246029, 16.446156], [7.966873, 2.236497, 17.459469], [6.391323, 0.262707, 18.42249], [0.078447, 3.235501, 0.988775], [7.980174, 1.263132, 1.995184], [7.897961, 4.250032, 2.901722], [0.3915, 2.213315, 4.105708], [8.26925, 0.285889, 13.329222], [8.640538, 3.231498, 12.125236], [6.982776, 1.236072, 11.218698], [0.704552, 4.246029, 10.212289], [8.571627, 2.236497, 9.198976], [6.996077, 0.262707, 8.235955], [0.704552, 3.235501, 7.222642], [8.558326, 1.263132, 6.216233], [8.640538, 4.250032, 5.309695], [0.020211, 8.213825, 14.533209], [1.677974, 6.218399, 15.439747], [1.653997, 9.228356, 16.446156], [0.089123, 7.218823, 17.459469], [7.966873, 5.245033, 18.42249], [1.653997, 8.217828, 0.988775], [0.102424, 6.245458, 1.995184], [0.020211, 9.232358, 2.901722], [1.96705, 7.195641, 4.105708], [0.3915, 5.268216, 13.329222], [0.762788, 8.213825, 12.125236], [8.558326, 6.218399, 11.218698], [2.280102, 9.228356, 10.212289], [0.693877, 7.218823, 9.198976], [8.571627, 5.245033, 8.235955], [2.280102, 8.217828, 7.222642], [0.680576, 6.245458, 6.216233], [0.762788, 9.232358, 5.309695]]}, "relaxed_by_dft_angstrom": {"symbols": ["Mo", "Mo", "Mo", "Mo", "Mo", "Mo", "Mo", "Mo", "Mo", "Mo", "Mo", "Mo", "Mo", "Mo", "Mo", "Mo", "Mo", "Mo", "Mo", "Mo", "Mo", "Mo", "Mo", "Mo", "Mo", "Mo", "Mo", "Mo", "Mo", "Mo", "Mo", "Mo", "Mo", "Mo", "Mo", "Mo", "Mo", "Mo", "Mo", "Mo", "Mo", "Mo", "Mo", "Mo", "Mo", "Mo", "Mo", "Mo", "Mo", "Mo", "Mo", "Mo", "Mo", "Mo", "Mo", "Mo", "Mo", "Mo", "Mo", "Mo", "Mo", "Mo", "Mo", "Mo", "Mo", "Mo", "Mo", "Mo", "Mo", "Mo", "Mo", "Mo", "Mo", "Mo", "Mo", "Mo", "Mo", "Mo", "Mo", "Mo", "Mo", "Mo", "Mo", "Mo", "Mo", "Mo", "Mo", "Mo", "Mo", "Mo", "Mo", "Mo", "Mo", "Mo", "Mo", "Mo", "Mo", "Mo", "Mo", "Mo", "Mo", "Mo", "Mo", "Mo", "Mo", "Mo", "Mo", "Mo"], "cell": [[9.4533, 0.0, 0.0], [0.0, 9.964653, 0.0], [0.0, 0.0, 18.447028]], "positions": [[1.545399, 3.231397, 14.525687], [3.215386, 1.236383, 15.444027], [3.210681, 4.246553, 16.451432], [1.638104, 2.239576, 17.453276], [0.062554, 0.259628, 18.428683], [3.210681, 3.234977, 0.983498], [1.639836, 1.262821, 1.990903], [1.545399, 4.250133, 2.909244], [3.5426, 2.216938, 4.105708], [1.96705, 0.282266, 13.329222], [2.388701, 3.231397, 12.132758], [0.718713, 1.236383, 11.214417], [3.874518, 4.246553, 10.207012], [2.295996, 2.239576, 9.205169], [0.720446, 0.259628, 8.229762], [3.874518, 3.234977, 7.227918], [2.294263, 1.262821, 6.220513], [2.388701, 4.250133, 5.302173], [3.120949, 8.213724, 14.525687], [4.790936, 6.218709, 15.444027], [4.786231, 9.22888, 16.451432], [3.213654, 7.221902, 17.453276], [1.638104, 5.241955, 18.428683], [4.786231, 8.217304, 0.983498], [3.215386, 6.245147, 1.990903], [3.120949, 9.23246, 2.909244], [5.11815, 7.199264, 4.105708], [3.5426, 5.264593, 13.329222], [3.964251, 8.213724, 12.132758], [2.294263, 6.218709, 11.214417], [5.450068, 9.22888, 10.207012], [3.871546, 7.221902, 9.205169], [2.295996, 5.241955, 8.229762], [5.450068, 8.217304, 7.227918], [3.869813, 6.245147, 6.220513], [3.964251, 9.23246, 5.302173], [4.696499, 3.231397, 14.525687], [6.366486, 1.236383, 15.444027], [6.361781, 4.246553, 16.451432], [4.789204, 2.239576, 17.453276], [3.213654, 0.259628, 18.428683], [6.361781, 3.234977, 0.983498], [4.790936, 1.262821, 1.990903], [4.696499, 4.250133, 2.909244], [6.6937, 2.216938, 4.105708], [5.11815, 0.282266, 13.329222], [5.539801, 3.231397, 12.132758], [3.869813, 1.236383, 11.214417], [7.025618, 4.246553, 10.207012], [5.447096, 2.239576, 9.205169], [3.871546, 0.259628, 8.229762], [7.025618, 3.234977, 7.227918], [5.445363, 1.262821, 6.220513], [5.539801, 4.250133, 5.302173], [6.272049, 8.213724, 14.525687], [7.942036, 6.218709, 15.444027], [7.937331, 9.22888, 16.451432], [6.364754, 7.221902, 17.453276], [4.789204, 5.241955, 18.428683], [7.937331, 8.217304, 0.983498], [6.366486, 6.245147, 1.990903], [6.272049, 9.23246, 2.909244], [8.26925, 7.199264, 4.105708], [6.6937, 5.264593, 13.329222], [7.115351, 8.213724, 12.132758], [5.445363, 6.218709, 11.214417], [8.601168, 9.22888, 10.207012], [7.022646, 7.221902, 9.205169], [5.447096, 5.241955, 8.229762], [8.601168, 8.217304, 7.227918], [7.020913, 6.245147, 6.220513], [7.115351, 9.23246, 5.302173], [7.847599, 3.231397, 14.525687], [0.064286, 1.236383, 15.444027], [0.059581, 4.246553, 16.451432], [7.940304, 2.239576, 17.453276], [6.364754, 0.259628, 18.428683], [0.059581, 3.234977, 0.983498], [7.942036, 1.262821, 1.990903], [7.847599, 4.250133, 2.909244], [0.3915, 2.216938, 4.105708], [8.26925, 0.282266, 13.329222], [8.690901, 3.231397, 12.132758], [7.020913, 1.236383, 11.214417], [0.723418, 4.246553, 10.207012], [8.598196, 2.239576, 9.205169], [7.022646, 0.259628, 8.229762], [0.723418, 3.234977, 7.227918], [8.596463, 1.262821, 6.220513], [8.690901, 4.250133, 5.302173], [-0.030151, 8.213724, 14.525687], [1.639836, 6.218709, 15.444027], [1.635131, 9.22888, 16.451432], [0.062554, 7.221902, 17.453276], [7.940304, 5.241955, 18.428683], [1.635131, 8.217304, 0.983498], [0.064286, 6.245147, 1.990903], [-0.030151, 9.23246, 2.909244], [1.96705, 7.199264, 4.105708], [0.3915, 5.264593, 13.329222], [0.813151, 8.213724, 12.132758], [8.596463, 6.218709, 11.214417], [2.298968, 9.22888, 10.207012], [0.720446, 7.221902, 9.205169], [8.598196, 5.241955, 8.229762], [2.298968, 8.217304, 7.227918], [0.718713, 6.245147, 6.220513], [0.813151, 9.23246, 5.302173]]}}, {"cell": "Σ5(310) tilt boundary with one Bi", "site": "in place of one Mo, 0.2 Å from site 1, 14 neighbours at 2.72–3.41 Å and the next at 4.08", "energy_from_the_grain_eV": -1.36, "k_mesh": [4, 3, 2], "energy_eV": -543921.1243943599, "stress_GPa": [[2.5357, -0.0, 0.0633], [-0.0, 1.1267, -0.0], [0.0633, -0.0, -1.2343]], "total_site_moment_bohr_magnetons": 0.0, "start_made_by": "relaxation in the learned potential PET-OMat", "start_angstrom": {"symbols": ["Mo", "Mo", "Mo", "Mo", "Mo", "Mo", "Mo", "Mo", "Mo", "Mo", "Mo", "Mo", "Mo", "Mo", "Mo", "Mo", "Mo", "Mo", "Mo", "Mo", "Mo", "Mo", "Mo", "Mo", "Mo", "Mo", "Mo", "Mo", "Mo", "Mo", "Mo", "Mo", "Mo", "Mo", "Mo", "Mo", "Mo", "Mo", "Mo", "Mo", "Mo", "Mo", "Mo", "Mo", "Bi", "Mo", "Mo", "Mo", "Mo", "Mo", "Mo", "Mo", "Mo", "Mo", "Mo", "Mo", "Mo", "Mo", "Mo", "Mo", "Mo", "Mo", "Mo", "Mo", "Mo", "Mo", "Mo", "Mo", "Mo", "Mo", "Mo", "Mo", "Mo", "Mo", "Mo", "Mo", "Mo", "Mo", "Mo", "Mo", "Mo", "Mo", "Mo", "Mo", "Mo", "Mo", "Mo", "Mo", "Mo", "Mo", "Mo", "Mo", "Mo", "Mo", "Mo", "Mo", "Mo", "Mo", "Mo", "Mo", "Mo", "Mo", "Mo", "Mo", "Mo", "Mo", "Mo", "Mo"], "cell": [[9.4533, 0.0, 0.0], [0.0, 9.964653, 0.0], [0.0, 0.0, 18.447028]], "positions": [[1.544345, 3.238354, 14.526533], [3.213857, 1.24067, 15.442574], [3.20633, 4.255546, 16.445765], [1.635379, 2.246116, 17.447389], [0.07453, 0.255948, 18.404788], [3.197293, 3.244286, 0.969369], [1.627258, 1.268593, 1.987546], [1.54052, 4.252852, 2.912832], [3.50156, 2.219642, 4.085471], [1.968191, 0.288143, 13.334998], [2.392039, 3.238354, 12.143462], [0.722525, 1.24067, 11.22742], [3.879933, 4.254362, 10.221717], [2.301005, 2.246116, 9.222606], [0.727783, 0.260272, 8.243876], [3.877487, 3.24743, 7.252034], [2.309124, 1.268593, 6.23542], [2.395863, 4.252852, 5.310135], [3.121141, 8.218216, 14.531492], [4.789795, 6.224823, 15.441346], [4.782924, 9.231419, 16.447735], [3.20991, 7.225432, 17.455164], [1.635101, 5.249565, 18.429253], [4.783956, 8.209623, 0.979516], [3.216753, 6.237601, 1.997618], [3.117521, 9.229444, 2.918375], [5.113439, 7.198909, 4.111459], [3.542265, 5.274755, 13.33334], [3.963429, 8.216998, 12.139454], [2.295957, 6.223547, 11.224432], [5.454176, 9.231926, 10.223896], [3.874078, 7.225633, 9.215899], [2.301282, 5.249565, 8.240742], [5.453551, 8.209995, 7.24721], [3.87185, 6.252009, 6.230155], [3.973264, 9.238388, 5.316576], [4.691227, 3.238847, 14.522631], [6.366434, 1.243048, 15.431934], [6.358189, 4.253426, 16.446486], [4.78148, 2.248322, 17.422566], [3.2086, 0.260272, 18.426119], [6.337425, 3.257334, 0.933506], [4.741449, 1.250149, 1.906787], [4.670523, 4.271662, 2.89826], [6.694841, 2.037636, 4.111484], [5.117627, 0.283202, 13.333163], [5.543951, 3.240394, 12.149458], [3.870496, 1.241917, 11.232544], [7.031492, 4.253426, 10.223509], [5.450305, 2.251197, 9.253571], [3.861854, 0.255948, 8.265207], [7.052257, 3.257334, 7.289461], [5.432719, 1.258406, 6.376772], [5.527176, 4.28109, 5.347017], [6.271706, 8.216089, 14.526816], [7.943562, 6.225444, 15.442117], [7.935506, 9.231926, 16.446099], [6.363302, 7.223739, 17.448716], [4.782154, 5.251244, 18.415717], [7.93613, 8.209995, 0.975757], [6.367537, 6.242829, 1.986637], [6.27073, 9.19108, 2.886323], [8.276244, 7.198909, 4.111508], [6.694841, 5.275693, 13.334998], [7.117977, 8.216089, 12.143179], [5.446121, 6.225444, 11.227877], [8.606757, 9.231419, 10.222261], [7.026382, 7.223739, 9.221279], [5.449457, 5.248529, 8.253598], [8.605726, 8.209623, 7.243451], [7.022145, 6.242829, 6.236329], [7.118953, 9.19108, 5.336645], [7.845732, 3.240394, 14.520538], [0.065886, 1.241917, 15.43745], [0.056449, 4.254362, 16.448278], [7.939379, 2.251197, 17.416424], [6.361565, 0.260497, 18.397591], [0.058895, 3.24743, 0.970933], [7.956963, 1.258406, 1.846194], [7.862507, 4.28109, 2.87595], [0.434822, 2.219642, 4.137496], [8.272055, 0.283202, 13.336832], [8.698456, 3.238847, 12.147364], [7.023248, 1.243048, 11.23806], [0.730051, 4.255546, 10.22423], [8.608204, 2.248322, 9.247429], [7.028118, 0.260497, 8.272404], [0.739088, 3.244286, 7.253598], [8.648234, 1.250149, 6.316179], [8.71916, 4.271662, 5.324707], [-0.027046, 8.216998, 14.530541], [1.640426, 6.223547, 15.445563], [1.634099, 9.229252, 16.438472], [0.062305, 7.225633, 17.454096], [7.940226, 5.248529, 18.416397], [1.632356, 8.233201, 0.982784], [0.064532, 6.252009, 1.992812], [-0.036881, 9.238388, 2.906391], [1.968191, 7.200845, 4.111484], [0.394118, 5.274755, 13.336655], [0.815243, 8.218216, 12.138503], [8.599887, 6.224823, 11.228649], [2.302282, 9.229252, 10.231523], [0.726473, 7.225432, 9.214831], [8.60753, 5.251244, 8.254278], [2.304025, 8.233201, 7.240183], [0.719629, 6.237601, 6.225349], [0.818863, 9.229444, 5.304592]]}, "relaxed_by_dft_angstrom": {"symbols": ["Mo", "Mo", "Mo", "Mo", "Mo", "Mo", "Mo", "Mo", "Mo", "Mo", "Mo", "Mo", "Mo", "Mo", "Mo", "Mo", "Mo", "Mo", "Mo", "Mo", "Mo", "Mo", "Mo", "Mo", "Mo", "Mo", "Mo", "Mo", "Mo", "Mo", "Mo", "Mo", "Mo", "Mo", "Mo", "Mo", "Mo", "Mo", "Mo", "Mo", "Mo", "Mo", "Mo", "Mo", "Bi", "Mo", "Mo", "Mo", "Mo", "Mo", "Mo", "Mo", "Mo", "Mo", "Mo", "Mo", "Mo", "Mo", "Mo", "Mo", "Mo", "Mo", "Mo", "Mo", "Mo", "Mo", "Mo", "Mo", "Mo", "Mo", "Mo", "Mo", "Mo", "Mo", "Mo", "Mo", "Mo", "Mo", "Mo", "Mo", "Mo", "Mo", "Mo", "Mo", "Mo", "Mo", "Mo", "Mo", "Mo", "Mo", "Mo", "Mo", "Mo", "Mo", "Mo", "Mo", "Mo", "Mo", "Mo", "Mo", "Mo", "Mo", "Mo", "Mo", "Mo", "Mo", "Mo", "Mo"], "cell": [[9.4533, 0.0, 0.0], [0.0, 9.964653, 0.0], [0.0, 0.0, 18.447028]], "positions": [[1.543864, 3.239609, 14.521849], [3.21909, 1.23803, 15.442006], [3.207277, 4.253861, 16.443426], [1.639488, 2.245361, 17.441355], [0.079315, 0.254659, 18.396631], [3.198004, 3.248095, 0.966197], [1.646861, 1.271759, 1.988785], [1.54666, 4.25283, 2.90844], [3.497619, 2.223955, 4.08606], [1.968191, 0.288691, 13.334997], [2.392519, 3.239609, 12.148146], [0.717292, 1.23803, 11.227989], [3.876458, 4.251074, 10.224036], [2.296895, 2.245361, 9.22864], [0.721661, 0.262549, 8.246423], [3.876531, 3.237002, 7.24944], [2.289521, 1.271759, 6.234181], [2.389722, 4.25283, 5.314527], [3.118309, 8.217759, 14.530196], [4.795349, 6.221446, 15.444505], [4.785005, 9.229678, 16.445493], [3.213455, 7.226029, 17.456353], [1.636899, 5.246866, 18.428859], [4.790303, 8.212711, 0.983426], [3.230733, 6.2383, 1.9958], [3.13681, 9.232679, 2.923247], [5.103145, 7.20665, 4.101568], [3.544343, 5.279455, 13.333422], [3.966177, 8.218743, 12.144469], [2.292199, 6.22086, 11.225245], [5.45482, 9.230431, 10.228547], [3.872414, 7.221578, 9.220316], [2.299484, 5.246866, 8.241136], [5.449201, 8.212399, 7.24559], [3.864538, 6.246218, 6.237057], [3.950402, 9.238369, 5.327168], [4.69228, 3.242457, 14.520093], [6.370526, 1.24267, 15.429507], [6.361231, 4.252173, 16.44602], [4.786027, 2.248105, 17.422018], [3.214722, 0.262549, 18.423572], [6.337962, 3.25347, 0.942213], [4.765268, 1.26259, 1.911615], [4.681977, 4.267112, 2.900172], [6.694841, 2.038954, 4.111483], [5.117972, 0.287407, 13.332606], [5.543708, 3.243705, 12.152185], [3.864359, 1.241168, 11.234323], [7.028451, 4.252173, 10.223975], [5.445922, 2.24873, 9.256206], [3.857068, 0.254659, 8.273364], [7.051721, 3.25347, 7.280754], [5.416405, 1.250059, 6.377449], [5.506724, 4.282722, 5.355671], [6.26742, 8.216041, 14.523066], [7.948026, 6.225849, 15.441603], [7.934863, 9.230431, 16.441448], [6.365689, 7.22403, 17.447527], [4.78546, 5.253942, 18.416599], [7.940482, 8.212399, 0.977377], [6.379509, 6.242656, 1.989765], [6.282119, 9.188598, 2.891424], [8.286538, 7.20665, 4.121399], [6.694841, 5.277742, 13.334997], [7.122263, 8.216041, 12.146929], [5.441656, 6.225849, 11.228392], [8.604678, 9.229678, 10.224502], [7.023994, 7.22403, 9.222468], [5.446768, 5.250383, 8.256008], [8.59938, 8.212711, 7.239541], [7.010174, 6.242656, 6.233202], [7.107563, 9.188598, 5.331543], [7.845974, 3.243705, 14.517809], [0.072024, 1.241168, 15.435672], [0.059925, 4.251074, 16.445959], [7.94376, 2.24873, 17.413788], [6.369756, 0.257168, 18.39284], [0.059852, 3.237002, 0.973527], [7.973278, 1.250059, 1.845518], [7.882958, 4.282722, 2.867296], [0.438764, 2.223955, 4.136907], [8.271711, 0.287407, 13.337389], [8.697403, 3.242457, 12.149901], [7.019156, 1.24267, 11.240488], [0.729106, 4.253861, 10.226569], [8.603655, 2.248105, 9.247977], [7.019927, 0.257168, 8.277155], [0.738378, 3.248095, 7.25677], [8.624415, 1.26259, 6.311352], [8.707706, 4.267112, 5.322795], [-0.029794, 8.218743, 14.525526], [1.644184, 6.22086, 15.44475], [1.634289, 9.229304, 16.438978], [0.063968, 7.221578, 17.449679], [7.942914, 5.250383, 18.413987], [1.636725, 8.231025, 0.984799], [0.071844, 6.246218, 1.98591], [-0.014019, 9.238369, 2.895799], [1.968191, 7.20279, 4.111483], [0.39204, 5.279455, 13.336573], [0.818074, 8.217759, 12.139799], [8.594334, 6.221446, 11.22549], [2.302093, 9.229304, 10.231017], [0.722928, 7.226029, 9.213642], [8.604222, 5.253942, 8.253396], [2.299657, 8.231025, 7.238168], [0.705649, 6.2383, 6.227167], [0.799572, 9.232679, 5.29972]]}}, {"cell": "Σ5(310) tilt boundary with one Bi", "site": "in place of one Mo, 0.1 Å from site 2, with like sites only 2.54 Å apart, 13 neighbours at 2.64–3.37 Å and the next at 3.91", "energy_from_the_grain_eV": -0.957, "k_mesh": [4, 3, 2], "energy_eV": -543920.7213844276, "stress_GPa": [[2.5115, -0.0412, 0.0783], [-0.0412, 1.1199, 0.2558], [0.0783, 0.2558, -1.225]], "total_site_moment_bohr_magnetons": 0.0, "start_made_by": "relaxation in the learned potential PET-OMat", "start_angstrom": {"symbols": ["Mo", "Mo", "Mo", "Mo", "Mo", "Mo", "Mo", "Mo", "Mo", "Mo", "Mo", "Mo", "Mo", "Mo", "Mo", "Mo", "Mo", "Mo", "Mo", "Mo", "Mo", "Mo", "Mo", "Mo", "Mo", "Mo", "Mo", "Mo", "Mo", "Mo", "Mo", "Mo", "Mo", "Mo", "Mo", "Mo", "Mo", "Mo", "Mo", "Mo", "Mo", "Mo", "Mo", "Mo", "Mo", "Mo", "Mo", "Mo", "Mo", "Mo", "Mo", "Mo", "Mo", "Mo", "Mo", "Mo", "Mo", "Mo", "Mo", "Mo", "Mo", "Bi", "Mo", "Mo", "Mo", "Mo", "Mo", "Mo", "Mo", "Mo", "Mo", "Mo", "Mo", "Mo", "Mo", "Mo", "Mo", "Mo", "Mo", "Mo", "Mo", "Mo", "Mo", "Mo", "Mo", "Mo", "Mo", "Mo", "Mo", "Mo", "Mo", "Mo", "Mo", "Mo", "Mo", "Mo", "Mo", "Mo", "Mo", "Mo", "Mo", "Mo", "Mo", "Mo", "Mo", "Mo", "Mo", "Mo"], "cell": [[9.4533, 0.0, 0.0], [0.0, 9.964653, 0.0], [0.0, 0.0, 18.447028]], "positions": [[1.552009, 3.241035, 14.523777], [3.222398, 1.254299, 15.43433], [3.217491, 4.267915, 16.446415], [1.646005, 2.2639, 17.442192], [0.079763, 0.285698, 18.406643], [3.208302, 3.269141, 0.97003], [1.645507, 1.28818, 1.979165], [1.551514, 4.26482, 2.912366], [3.550049, 2.20719, 4.109207], [1.968947, 0.289104, 13.33062], [2.387004, 3.230468, 12.138007], [0.714923, 1.231974, 11.22367], [3.869945, 4.238333, 10.217808], [2.289574, 2.228105, 9.214639], [0.716045, 0.250106, 8.244917], [3.863054, 3.218716, 7.24246], [2.280664, 1.245494, 6.220351], [2.382678, 4.230968, 5.311385], [3.131086, 8.229408, 14.531693], [4.797838, 6.233935, 15.438782], [4.790785, 9.2513, 16.433718], [3.212882, 7.235812, 17.440615], [1.64556, 5.278187, 18.417883], [4.763823, 8.227267, 0.920597], [3.225219, 6.262344, 1.989645], [3.078964, 9.253039, 2.933286], [5.087776, 7.038899, 4.193842], [3.542, 5.273366, 13.334827], [3.964058, 8.211804, 12.146188], [2.288808, 6.214565, 11.220181], [5.446363, 9.224017, 10.228617], [3.86371, 7.21083, 9.230609], [2.288817, 5.225008, 8.246982], [5.436917, 8.200593, 7.276058], [3.856822, 6.221074, 6.258064], [3.914803, 9.195486, 5.349304], [4.701573, 3.246927, 14.519417], [6.372104, 1.249714, 15.448674], [6.368598, 4.26563, 16.443369], [4.794136, 2.27062, 17.424059], [3.218066, 0.283268, 18.412697], [6.371156, 3.278691, 0.966301], [4.753057, 1.357923, 1.90568], [4.701982, 4.268609, 2.911433], [6.702662, 2.252029, 4.118596], [5.11996, 0.291725, 13.330082], [5.536574, 3.231814, 12.136883], [3.863157, 1.23419, 11.225366], [7.023784, 4.237763, 10.219514], [5.440659, 2.229111, 9.218934], [3.86443, 0.250352, 8.252218], [7.01967, 3.213043, 7.250397], [5.423662, 1.252734, 6.244549], [5.528203, 4.221049, 5.316538], [6.279411, 8.2287, 14.525671], [7.947875, 6.232918, 15.436362], [7.946229, 9.252101, 16.428502], [6.371635, 7.239086, 17.433612], [4.797722, 5.258819, 18.422477], [7.990343, 8.217287, 0.904638], [6.383536, 6.2542, 1.979555], [6.275933, 9.276935, 2.979091], [8.328644, 7.135249, 4.161154], [6.69539, 5.269681, 13.330329], [7.116893, 8.20888, 12.14326], [5.438806, 6.214332, 11.226863], [8.600655, 9.221928, 10.226473], [7.017619, 7.208072, 9.231333], [5.444663, 5.225236, 8.247628], [8.603284, 8.196378, 7.275588], [7.014037, 6.209198, 6.246921], [7.09901, 9.20049, 5.490287], [7.852317, 3.243953, 14.519373], [0.069674, 1.253893, 15.431594], [0.066787, 4.267629, 16.446458], [7.952405, 2.268285, 17.42844], [6.380631, 0.284214, 18.405364], [0.07599, 3.264263, 0.973839], [7.997293, 1.345287, 1.929046], [7.856236, 4.270539, 2.912817], [0.400759, 2.206418, 4.11545], [8.272932, 0.284807, 13.330536], [8.690102, 3.226664, 12.13694], [7.015394, 1.236287, 11.236856], [0.721069, 4.235965, 10.214948], [8.593304, 2.228892, 9.218756], [7.017618, 0.255405, 8.282101], [0.718474, 3.220231, 7.236695], [8.586701, 1.244237, 6.241527], [8.678203, 4.229354, 5.317209], [-0.019726, 8.225251, 14.532662], [1.648424, 6.230145, 15.417581], [1.642926, 9.24748, 16.448849], [0.076173, 7.238594, 17.444542], [7.94761, 5.25404, 18.418913], [1.651448, 8.24031, 0.983348], [0.079727, 6.259432, 1.982008], [0.021673, 9.246409, 2.885358], [1.972129, 7.178835, 4.121695], [0.393491, 5.267591, 13.33265], [0.8163, 8.209804, 12.145112], [8.592937, 6.212615, 11.224773], [2.295241, 9.221515, 10.221458], [0.718985, 7.205711, 9.229129], [8.595097, 5.22627, 8.244132], [2.287387, 8.206053, 7.244283], [0.710014, 6.2243, 6.22982], [0.790832, 9.211069, 5.314552]]}, "relaxed_by_dft_angstrom": {"symbols": ["Mo", "Mo", "Mo", "Mo", "Mo", "Mo", "Mo", "Mo", "Mo", "Mo", "Mo", "Mo", "Mo", "Mo", "Mo", "Mo", "Mo", "Mo", "Mo", "Mo", "Mo", "Mo", "Mo", "Mo", "Mo", "Mo", "Mo", "Mo", "Mo", "Mo", "Mo", "Mo", "Mo", "Mo", "Mo", "Mo", "Mo", "Mo", "Mo", "Mo", "Mo", "Mo", "Mo", "Mo", "Mo", "Mo", "Mo", "Mo", "Mo", "Mo", "Mo", "Mo", "Mo", "Mo", "Mo", "Mo", "Mo", "Mo", "Mo", "Mo", "Mo", "Bi", "Mo", "Mo", "Mo", "Mo", "Mo", "Mo", "Mo", "Mo", "Mo", "Mo", "Mo", "Mo", "Mo", "Mo", "Mo", "Mo", "Mo", "Mo", "Mo", "Mo", "Mo", "Mo", "Mo", "Mo", "Mo", "Mo", "Mo", "Mo", "Mo", "Mo", "Mo", "Mo", "Mo", "Mo", "Mo", "Mo", "Mo", "Mo", "Mo", "Mo", "Mo", "Mo", "Mo", "Mo", "Mo", "Mo"], "cell": [[9.4533, 0.0, 0.0], [0.0, 9.964653, 0.0], [0.0, 0.0, 18.447028]], "positions": [[1.547503, 3.239593, 14.520729], [3.218211, 1.254745, 15.435631], [3.211109, 4.264645, 16.443454], [1.638408, 2.261215, 17.442577], [0.078136, 0.283933, 18.40201], [3.201856, 3.267626, 0.966407], [1.646588, 1.283994, 1.979839], [1.549229, 4.263907, 2.911185], [3.565725, 2.205889, 4.112818], [1.967573, 0.29443, 13.32654], [2.386274, 3.236453, 12.139054], [0.711914, 1.233389, 11.22446], [3.873988, 4.237911, 10.219963], [2.293849, 2.227595, 9.216406], [0.723515, 0.252946, 8.248597], [3.872086, 3.216804, 7.241639], [2.284957, 1.248594, 6.222399], [2.395186, 4.235712, 5.305404], [3.128715, 8.231289, 14.532098], [4.796528, 6.23195, 15.438443], [4.781625, 9.252658, 16.423194], [3.206957, 7.235934, 17.436451], [1.63943, 5.274476, 18.4185], [4.747491, 8.225361, 0.910629], [3.218352, 6.258786, 1.983039], [3.08415, 9.245284, 2.932752], [5.095466, 7.028747, 4.206577], [3.536618, 5.276787, 13.335587], [3.977294, 8.210533, 12.152057], [2.290574, 6.212065, 11.218089], [5.451989, 9.22555, 10.232177], [3.871038, 7.213826, 9.231287], [2.292387, 5.225586, 8.251521], [5.450877, 8.202281, 7.269012], [3.858743, 6.216254, 6.267852], [3.905533, 9.184443, 5.350468], [4.696482, 3.24781, 14.513262], [6.369868, 1.249795, 15.449587], [6.362422, 4.261408, 16.439336], [4.786613, 2.270205, 17.421884], [3.205888, 0.284738, 18.40897], [6.362731, 3.278701, 0.968311], [4.752322, 1.357863, 1.910809], [4.708225, 4.270272, 2.907741], [6.712667, 2.24243, 4.119571], [5.117596, 0.298458, 13.329675], [5.537236, 3.235574, 12.136331], [3.86173, 1.23309, 11.227841], [7.028046, 4.236857, 10.219078], [5.447107, 2.22994, 9.220685], [3.869313, 0.250695, 8.255084], [7.0297, 3.216861, 7.246505], [5.419157, 1.255263, 6.251721], [5.536668, 4.215927, 5.312412], [6.27573, 8.228991, 14.520835], [7.945607, 6.232394, 15.437172], [7.936318, 9.252501, 16.427127], [6.365676, 7.233071, 17.427237], [4.794646, 5.256083, 18.418726], [7.977633, 8.21821, 0.912063], [6.384315, 6.267619, 1.968966], [6.287499, 9.270829, 2.972686], [8.327105, 7.15922, 4.16395], [6.691006, 5.269259, 13.332676], [7.12484, 8.210504, 12.147394], [5.441722, 6.213705, 11.225298], [8.606322, 9.220528, 10.232234], [7.022861, 7.210359, 9.22943], [5.448955, 5.226822, 8.250175], [8.608597, 8.203535, 7.27069], [7.012928, 6.211418, 6.253025], [7.094839, 9.219777, 5.487536], [7.845786, 3.242739, 14.515233], [0.069191, 1.25329, 15.433003], [0.060097, 4.262234, 16.448861], [7.945562, 2.267536, 17.429627], [6.370177, 0.278217, 18.411096], [0.064471, 3.25778, 0.977646], [7.999627, 1.327639, 1.926254], [7.839378, 4.265949, 2.915595], [0.40541, 2.21705, 4.121572], [8.271034, 0.291766, 13.33114], [8.690872, 3.226448, 12.136538], [7.014489, 1.235015, 11.23622], [0.724356, 4.238281, 10.215922], [8.597383, 2.228975, 9.219825], [7.025809, 0.256258, 8.282451], [0.723139, 3.22266, 7.23251], [8.58746, 1.24633, 6.235448], [8.685022, 4.242029, 5.308392], [-0.028124, 8.225411, 14.531593], [1.646574, 6.231936, 15.417885], [1.634612, 9.245861, 16.444965], [0.069784, 7.235892, 17.440112], [7.941144, 5.256189, 18.420731], [1.642994, 8.239873, 0.980971], [0.078109, 6.252042, 1.986796], [0.024897, 9.23322, 2.891526], [1.986855, 7.177711, 4.124053], [0.386269, 5.263572, 13.332866], [0.825357, 8.210433, 12.151071], [8.594683, 6.210146, 11.224524], [2.302341, 9.218334, 10.228135], [0.722931, 7.208953, 9.229336], [8.598322, 5.227545, 8.24383], [2.292892, 8.208079, 7.246176], [0.71408, 6.228859, 6.235377], [0.800544, 9.212649, 5.319986]]}}, {"cell": "Σ5(310) tilt boundary with one Bi", "site": "in place of one Mo, 0.1 Å from site 3, 13 neighbours at 2.75–3.24 Å and the next at 3.94", "energy_from_the_grain_eV": -0.597, "k_mesh": [4, 3, 2], "energy_eV": -543920.374678969, "stress_GPa": [[2.4071, -0.0162, 0.1393], [-0.0162, 0.9043, -0.024], [0.1393, -0.024, -0.9343]], "total_site_moment_bohr_magnetons": 0.0, "start_made_by": "relaxation in the learned potential PET-OMat", "start_angstrom": {"symbols": ["Mo", "Mo", "Mo", "Mo", "Mo", "Mo", "Mo", "Mo", "Mo", "Mo", "Mo", "Mo", "Mo", "Mo", "Mo", "Mo", "Mo", "Mo", "Mo", "Mo", "Mo", "Mo", "Mo", "Mo", "Mo", "Mo", "Mo", "Mo", "Mo", "Mo", "Mo", "Mo", "Mo", "Mo", "Mo", "Mo", "Mo", "Mo", "Mo", "Mo", "Mo", "Mo", "Bi", "Mo", "Mo", "Mo", "Mo", "Mo", "Mo", "Mo", "Mo", "Mo", "Mo", "Mo", "Mo", "Mo", "Mo", "Mo", "Mo", "Mo", "Mo", "Mo", "Mo", "Mo", "Mo", "Mo", "Mo", "Mo", "Mo", "Mo", "Mo", "Mo", "Mo", "Mo", "Mo", "Mo", "Mo", "Mo", "Mo", "Mo", "Mo", "Mo", "Mo", "Mo", "Mo", "Mo", "Mo", "Mo", "Mo", "Mo", "Mo", "Mo", "Mo", "Mo", "Mo", "Mo", "Mo", "Mo", "Mo", "Mo", "Mo", "Mo", "Mo", "Mo", "Mo", "Mo", "Mo", "Mo"], "cell": [[9.4533, 0.0, 0.0], [0.0, 9.964653, 0.0], [0.0, 0.0, 18.447028]], "positions": [[1.549771, 3.235579, 14.523642], [3.221078, 1.242092, 15.429317], [3.214534, 4.254784, 16.432651], [1.640737, 2.244177, 17.442343], [0.068129, 0.263608, 18.426393], [3.18351, 3.287008, 0.937603], [1.628871, 1.256594, 1.987567], [1.549751, 4.251038, 2.914817], [3.494896, 2.276088, 4.262995], [1.966734, 0.284497, 13.335194], [2.386449, 3.234348, 12.138522], [0.713059, 1.241935, 11.225527], [3.870571, 4.253343, 10.22189], [2.289848, 2.244061, 9.221469], [0.710166, 0.259633, 8.248209], [3.865886, 3.24374, 7.258526], [2.278647, 1.269751, 6.252571], [2.35844, 4.263693, 5.333695], [3.124133, 8.216274, 14.523614], [4.794755, 6.222334, 15.435447], [4.791813, 9.230947, 16.44122], [3.21963, 7.215015, 17.442624], [1.642372, 5.244315, 18.421062], [4.788345, 8.199331, 0.973222], [3.224495, 6.236884, 1.990548], [3.05135, 9.147595, 2.94418], [5.117922, 7.159152, 4.113894], [3.544154, 5.268184, 13.328872], [3.959947, 8.218767, 12.13511], [2.289804, 6.224264, 11.224789], [5.445836, 9.234519, 10.214272], [3.865894, 7.22716, 9.216773], [2.290829, 5.24875, 8.249234], [5.446521, 8.221385, 7.237446], [3.861856, 6.24639, 6.240856], [3.949462, 9.223146, 5.323735], [4.703777, 3.23059, 14.534931], [6.373447, 1.24193, 15.430144], [6.36879, 4.256795, 16.427422], [4.795791, 2.24219, 17.445691], [3.190215, 0.234848, 18.386388], [6.421035, 3.310284, 0.924476], [4.830402, 1.281429, 2.09711], [4.713894, 4.290379, 2.898852], [6.788522, 2.264757, 4.200457], [5.117607, 0.286884, 13.330902], [5.537439, 3.235814, 12.13606], [3.864908, 1.242082, 11.223493], [7.019624, 4.25303, 10.218813], [5.44123, 2.244224, 9.214458], [3.865293, 0.262981, 8.245247], [7.015101, 3.244603, 7.247882], [5.43867, 1.265429, 6.240147], [5.531205, 4.259631, 5.317568], [6.274943, 8.217561, 14.522896], [7.945713, 6.223067, 15.441038], [7.948997, 9.22948, 16.444596], [6.372139, 7.21895, 17.441104], [4.795902, 5.26089, 18.412091], [7.953227, 8.206105, 0.969837], [6.379793, 6.24177, 1.980728], [6.344969, 9.119002, 2.935932], [8.280693, 7.183247, 4.114283], [6.694036, 5.269033, 13.328325], [7.110374, 8.219245, 12.134373], [5.440026, 6.226284, 11.22231], [8.595492, 9.234935, 10.212822], [7.015754, 7.227318, 9.2139], [5.441355, 5.24554, 8.243431], [8.597251, 8.220588, 7.238959], [7.013386, 6.247164, 6.231745], [7.113806, 9.232026, 5.31191], [7.852453, 3.235653, 14.521817], [0.070416, 1.237006, 15.441879], [0.066656, 4.250038, 16.446041], [7.955927, 2.242722, 17.438667], [6.403557, 0.241526, 18.385004], [0.07359, 3.240878, 0.981274], [7.976092, 1.266915, 1.995995], [7.867561, 4.26098, 2.909901], [0.408419, 2.211324, 4.112914], [8.267788, 0.28691, 13.333374], [8.687498, 3.236239, 12.13513], [7.015155, 1.242454, 11.222162], [0.718089, 4.252394, 10.219563], [8.589546, 2.244087, 9.218982], [7.015013, 0.265272, 8.239476], [0.708401, 3.239573, 7.25487], [8.593981, 1.265044, 6.23995], [8.691091, 4.25392, 5.31476], [-0.032682, 8.211256, 14.504826], [1.643112, 6.224472, 15.442147], [1.638549, 9.230961, 16.44893], [0.070812, 7.237981, 17.439176], [7.953133, 5.244227, 18.416622], [1.637075, 8.209125, 0.978006], [0.074203, 6.242013, 1.988558], [-0.021857, 9.225222, 2.908939], [1.954406, 7.163423, 4.120183], [0.392372, 5.268559, 13.329767], [0.808942, 8.2177, 12.1338], [8.59064, 6.225734, 11.222872], [2.295287, 9.234059, 10.213344], [0.713408, 7.227277, 9.220714], [8.590583, 5.247517, 8.242663], [2.293275, 8.222141, 7.237145], [0.70224, 6.253813, 6.25373], [0.804046, 9.229934, 5.308814]]}, "relaxed_by_dft_angstrom": {"symbols": ["Mo", "Mo", "Mo", "Mo", "Mo", "Mo", "Mo", "Mo", "Mo", "Mo", "Mo", "Mo", "Mo", "Mo", "Mo", "Mo", "Mo", "Mo", "Mo", "Mo", "Mo", "Mo", "Mo", "Mo", "Mo", "Mo", "Mo", "Mo", "Mo", "Mo", "Mo", "Mo", "Mo", "Mo", "Mo", "Mo", "Mo", "Mo", "Mo", "Mo", "Mo", "Mo", "Bi", "Mo", "Mo", "Mo", "Mo", "Mo", "Mo", "Mo", "Mo", "Mo", "Mo", "Mo", "Mo", "Mo", "Mo", "Mo", "Mo", "Mo", "Mo", "Mo", "Mo", "Mo", "Mo", "Mo", "Mo", "Mo", "Mo", "Mo", "Mo", "Mo", "Mo", "Mo", "Mo", "Mo", "Mo", "Mo", "Mo", "Mo", "Mo", "Mo", "Mo", "Mo", "Mo", "Mo", "Mo", "Mo", "Mo", "Mo", "Mo", "Mo", "Mo", "Mo", "Mo", "Mo", "Mo", "Mo", "Mo", "Mo", "Mo", "Mo", "Mo", "Mo", "Mo", "Mo", "Mo", "Mo"], "cell": [[9.4533, 0.0, 0.0], [0.0, 9.964653, 0.0], [0.0, 0.0, 18.447028]], "positions": [[1.549475, 3.238992, 14.522354], [3.222597, 1.24091, 15.424946], [3.21601, 4.254464, 16.429032], [1.63706, 2.244795, 17.434452], [0.071709, 0.271266, 18.429627], [3.175642, 3.295517, 0.92853], [1.650178, 1.264788, 1.987659], [1.548492, 4.255028, 2.920363], [3.510588, 2.276875, 4.281051], [1.965055, 0.280663, 13.335963], [2.386114, 3.233822, 12.140605], [0.709303, 1.241581, 11.22838], [3.869305, 4.24993, 10.225224], [2.289617, 2.243123, 9.219642], [0.708671, 0.260064, 8.250749], [3.865504, 3.240497, 7.258649], [2.269817, 1.26781, 6.248363], [2.356912, 4.26589, 5.335863], [3.124387, 8.210352, 14.521414], [4.795048, 6.219993, 15.436205], [4.789994, 9.226712, 16.432692], [3.226075, 7.220086, 17.443723], [1.638904, 5.246157, 18.417953], [4.787593, 8.217236, 0.976998], [3.231292, 6.238714, 1.989484], [3.072347, 9.156536, 2.951234], [5.12716, 7.1472, 4.124347], [3.544579, 5.267165, 13.32557], [3.957745, 8.219832, 12.138282], [2.285144, 6.223703, 11.226502], [5.445603, 9.231993, 10.215436], [3.863796, 7.224333, 9.219433], [2.287782, 5.246629, 8.250459], [5.446851, 8.218753, 7.242162], [3.859644, 6.248861, 6.249595], [3.93689, 9.208229, 5.334698], [4.700051, 3.229563, 14.532138], [6.374474, 1.244139, 15.421574], [6.368119, 4.257256, 16.422684], [4.80109, 2.241551, 17.443784], [3.181445, 0.236944, 18.377555], [6.413142, 3.313597, 0.920047], [4.840609, 1.28003, 2.087789], [4.734486, 4.286458, 2.894629], [6.781547, 2.256028, 4.201126], [5.115996, 0.283345, 13.3278], [5.539315, 3.233947, 12.136753], [3.861228, 1.239284, 11.22616], [7.018754, 4.250833, 10.221186], [5.44037, 2.243084, 9.213742], [3.863595, 0.263651, 8.248734], [7.016214, 3.246531, 7.246769], [5.425598, 1.262229, 6.234773], [5.5196, 4.268945, 5.319451], [6.270888, 8.216332, 14.520564], [7.944564, 6.220747, 15.442829], [7.947644, 9.227004, 16.439822], [6.375487, 7.217837, 17.440913], [4.797977, 5.268298, 18.413557], [7.956826, 8.200603, 0.975323], [6.383118, 6.244326, 1.975571], [6.36258, 9.114059, 2.94071], [8.275983, 7.186509, 4.114449], [6.692475, 5.269138, 13.326811], [7.111153, 8.22306, 12.139531], [5.436667, 6.225566, 11.224339], [8.593521, 9.234849, 10.215287], [7.015222, 7.227594, 9.21606], [5.441604, 5.24491, 8.24652], [8.595153, 8.218881, 7.243687], [7.010087, 6.24873, 6.235078], [7.110903, 9.243541, 5.311905], [7.850534, 3.238823, 14.521224], [0.073416, 1.237162, 15.442467], [0.065443, 4.24988, 16.443053], [7.95968, 2.24194, 17.431436], [6.418702, 0.239531, 18.369355], [0.070817, 3.240418, 0.981046], [7.974531, 1.263186, 1.994], [7.867086, 4.258248, 2.915564], [0.406772, 2.210417, 4.115244], [8.262277, 0.293459, 13.339013], [8.688011, 3.237191, 12.136848], [7.011577, 1.240414, 11.220392], [0.715567, 4.252638, 10.222555], [8.588851, 2.243334, 9.220167], [7.011972, 0.266398, 8.239358], [0.708594, 3.241345, 7.254715], [8.58437, 1.268788, 6.241618], [8.693295, 4.253524, 5.311243], [-0.03131, 8.207928, 14.501037], [1.643592, 6.221011, 15.444705], [1.634274, 9.231547, 16.440696], [0.075649, 7.239549, 17.439217], [7.954891, 5.243123, 18.411467], [1.639696, 8.206832, 0.983298], [0.077527, 6.24019, 1.982447], [-0.00752, 9.222158, 2.910493], [1.956791, 7.167641, 4.113044], [0.392473, 5.270755, 13.32513], [0.805101, 8.218914, 12.137524], [8.586138, 6.224762, 11.22225], [2.294263, 9.234151, 10.213773], [0.709448, 7.225932, 9.222609], [8.588479, 5.246534, 8.243296], [2.288786, 8.222209, 7.241501], [0.702404, 6.25227, 6.251829], [0.801225, 9.228715, 5.311242]]}}, {"cell": "clean Σ5(210) tilt boundary", "k_mesh": [4, 5, 2], "energy_eV": -417259.3642981963, "stress_GPa": [[2.1112, -0.0, -0.0], [-0.0, 2.8849, 0.6803], [-0.0, 0.6803, 0.0646]], "total_site_moment_bohr_magnetons": 0.0, "start_made_by": "relaxation in the learned potential PET-OMat", "start_angstrom": {"symbols": ["Mo", "Mo", "Mo", "Mo", "Mo", "Mo", "Mo", "Mo", "Mo", "Mo", "Mo", "Mo", "Mo", "Mo", "Mo", "Mo", "Mo", "Mo", "Mo", "Mo", "Mo", "Mo", "Mo", "Mo", "Mo", "Mo", "Mo", "Mo", "Mo", "Mo", "Mo", "Mo", "Mo", "Mo", "Mo", "Mo", "Mo", "Mo", "Mo", "Mo", "Mo", "Mo", "Mo", "Mo", "Mo", "Mo", "Mo", "Mo", "Mo", "Mo", "Mo", "Mo", "Mo", "Mo", "Mo", "Mo", "Mo", "Mo", "Mo", "Mo", "Mo", "Mo", "Mo", "Mo", "Mo", "Mo", "Mo", "Mo", "Mo", "Mo", "Mo", "Mo", "Mo", "Mo", "Mo", "Mo", "Mo", "Mo", "Mo", "Mo", "Mo", "Mo", "Mo", "Mo"], "cell": [[9.4533, 0.0, 0.0], [0.0, 7.046074, -0.0], [0.0, -3.053299, 20.233088]], "positions": [[2.997783, 3.640136, 15.778866], [1.420515, 1.489416, 16.31053], [2.972782, -0.55738, 17.06934], [1.408091, 4.330616, 17.81642], [2.986838, 2.212335, 18.487894], [1.411616, 0.116367, 19.184777], [2.984653, -1.9943, 19.892651], [1.409103, 5.977842, 0.371061], [2.987166, 3.867176, 1.078935], [1.411288, 1.771207, 1.775817], [2.983641, -0.347074, 2.447291], [1.397232, 4.540922, 3.194372], [2.996065, 2.494126, 3.953182], [1.422233, 0.343406, 4.484846], [1.345103, -1.209489, 15.034734], [1.476311, 3.193314, 13.77445], [9.368434, 0.974636, 13.608447], [1.586668, -1.137845, 12.573951], [9.403434, 3.758377, 11.776877], [1.529087, 1.619054, 11.233586], [9.423526, -0.430827, 10.546249], [1.545776, 4.414369, 9.717463], [9.406837, 2.364488, 9.030125], [1.525684, 0.225165, 8.486834], [0.011118, 5.121387, 7.689761], [1.490684, 3.008906, 6.655264], [9.354061, 0.790228, 6.489261], [2.920653, 5.193031, 5.228978], [6.148883, 3.640136, 15.778866], [4.571615, 1.489416, 16.31053], [6.123882, -0.55738, 17.06934], [4.559191, 4.330616, 17.81642], [6.137938, 2.212335, 18.487894], [4.562716, 0.116367, 19.184777], [6.135753, -1.9943, 19.892651], [4.560203, 5.977842, 0.371061], [6.138266, 3.867176, 1.078935], [4.562388, 1.771207, 1.775817], [6.134741, -0.347074, 2.447291], [4.548332, 4.540922, 3.194372], [6.147165, 2.494126, 3.953182], [4.573333, 0.343406, 4.484846], [4.496203, -1.209489, 15.034734], [4.627411, 3.193314, 13.77445], [3.066234, 0.974636, 13.608447], [4.737768, -1.137845, 12.573951], [3.101234, 3.758377, 11.776877], [4.680187, 1.619054, 11.233586], [3.121326, -0.430827, 10.546249], [4.696876, 4.414369, 9.717463], [3.104637, 2.364488, 9.030125], [4.676784, 0.225165, 8.486834], [3.162218, 5.121387, 7.689761], [4.641784, 3.008906, 6.655264], [3.051861, 0.790228, 6.489261], [6.071753, 5.193031, 5.228978], [9.299983, 3.640136, 15.778866], [7.722715, 1.489416, 16.31053], [9.274982, -0.55738, 17.06934], [7.710291, 4.330616, 17.81642], [9.289038, 2.212335, 18.487894], [7.713816, 0.116367, 19.184777], [9.286853, -1.9943, 19.892651], [7.711303, 5.977842, 0.371061], [9.289366, 3.867176, 1.078935], [7.713488, 1.771207, 1.775817], [9.285841, -0.347074, 2.447291], [7.699432, 4.540922, 3.194372], [9.298265, 2.494126, 3.953182], [7.724433, 0.343406, 4.484846], [7.647303, -1.209489, 15.034734], [7.778511, 3.193314, 13.77445], [6.217334, 0.974636, 13.608447], [7.888868, -1.137845, 12.573951], [6.252334, 3.758377, 11.776877], [7.831287, 1.619054, 11.233586], [6.272426, -0.430827, 10.546249], [7.847976, 4.414369, 9.717463], [6.255737, 2.364488, 9.030125], [7.827884, 0.225165, 8.486834], [6.313318, 5.121387, 7.689761], [7.792884, 3.008906, 6.655264], [6.202961, 0.790228, 6.489261], [9.222853, 5.193031, 5.228978]]}, "relaxed_by_dft_angstrom": {"symbols": ["Mo", "Mo", "Mo", "Mo", "Mo", "Mo", "Mo", "Mo", "Mo", "Mo", "Mo", "Mo", "Mo", "Mo", "Mo", "Mo", "Mo", "Mo", "Mo", "Mo", "Mo", "Mo", "Mo", "Mo", "Mo", "Mo", "Mo", "Mo", "Mo", "Mo", "Mo", "Mo", "Mo", "Mo", "Mo", "Mo", "Mo", "Mo", "Mo", "Mo", "Mo", "Mo", "Mo", "Mo", "Mo", "Mo", "Mo", "Mo", "Mo", "Mo", "Mo", "Mo", "Mo", "Mo", "Mo", "Mo", "Mo", "Mo", "Mo", "Mo", "Mo", "Mo", "Mo", "Mo", "Mo", "Mo", "Mo", "Mo", "Mo", "Mo", "Mo", "Mo", "Mo", "Mo", "Mo", "Mo", "Mo", "Mo", "Mo", "Mo", "Mo", "Mo", "Mo", "Mo"], "cell": [[9.4533, 0.0, 0.0], [0.0, 7.046074, 0.0], [0.0, -3.053299, 20.233088]], "positions": [[2.954539, 3.603822, 15.80185], [1.395892, 1.450351, 16.31299], [2.915157, -0.58458, 17.067866], [1.364966, 4.325785, 17.814678], [2.950247, 2.198098, 18.488725], [1.375812, 0.106427, 19.184645], [2.944017, -1.994581, 19.902513], [1.368467, 5.978123, 0.361198], [2.951362, 3.877115, 1.079066], [1.374697, 1.785444, 1.774987], [2.940516, -0.342243, 2.449033], [1.339607, 4.568123, 3.195846], [2.971442, 2.533191, 3.950722], [1.378989, 0.37972, 4.461862], [1.226199, -1.214053, 15.004457], [1.498674, 3.257589, 13.785637], [9.393061, 1.011698, 13.588055], [1.709827, -1.13447, 12.574357], [9.481789, 3.753177, 11.771745], [1.596245, 1.622353, 11.228971], [9.508416, -0.436899, 10.548384], [1.630666, 4.420441, 9.715327], [9.473995, 2.361189, 9.034741], [1.604039, 0.230365, 8.491966], [0.134277, 5.118012, 7.689355], [1.515311, 2.971844, 6.675657], [9.376424, 0.725953, 6.478075], [2.801749, 5.197595, 5.259254], [6.105639, 3.603822, 15.80185], [4.546992, 1.450351, 16.31299], [6.066257, -0.58458, 17.067866], [4.516066, 4.325785, 17.814678], [6.101347, 2.198098, 18.488725], [4.526912, 0.106427, 19.184645], [6.095117, -1.994581, 19.902513], [4.519567, 5.978123, 0.361198], [6.102462, 3.877115, 1.079066], [4.525797, 1.785444, 1.774987], [6.091616, -0.342243, 2.449033], [4.490707, 4.568123, 3.195846], [6.122542, 2.533191, 3.950722], [4.530089, 0.37972, 4.461862], [4.377299, -1.214053, 15.004457], [4.649774, 3.257589, 13.785637], [3.090861, 1.011698, 13.588055], [4.860927, -1.13447, 12.574357], [3.179589, 3.753177, 11.771745], [4.747345, 1.622353, 11.228971], [3.206216, -0.436899, 10.548384], [4.781766, 4.420441, 9.715327], [3.171795, 2.361189, 9.034741], [4.755139, 0.230365, 8.491966], [3.285377, 5.118012, 7.689355], [4.666411, 2.971844, 6.675657], [3.074224, 0.725953, 6.478075], [5.952849, 5.197595, 5.259254], [9.256739, 3.603822, 15.80185], [7.698092, 1.450351, 16.31299], [9.217357, -0.58458, 17.067866], [7.667166, 4.325785, 17.814678], [9.252447, 2.198098, 18.488725], [7.678012, 0.106427, 19.184645], [9.246217, -1.994581, 19.902513], [7.670667, 5.978123, 0.361198], [9.253562, 3.877115, 1.079066], [7.676897, 1.785444, 1.774987], [9.242716, -0.342243, 2.449033], [7.641807, 4.568123, 3.195846], [9.273642, 2.533191, 3.950722], [7.681189, 0.37972, 4.461862], [7.528399, -1.214053, 15.004457], [7.800874, 3.257589, 13.785637], [6.241961, 1.011698, 13.588055], [8.012027, -1.13447, 12.574357], [6.330689, 3.753177, 11.771745], [7.898445, 1.622353, 11.228971], [6.357316, -0.436899, 10.548384], [7.932866, 4.420441, 9.715327], [6.322895, 2.361189, 9.034741], [7.906239, 0.230365, 8.491966], [6.436477, 5.118012, 7.689355], [7.817511, 2.971844, 6.675657], [6.225324, 0.725953, 6.478075], [9.103949, 5.197595, 5.259254]]}}, {"cell": "Σ5(210) tilt boundary with one Bi", "site": "in place of one Mo, 0.2 Å from site 3, 12 neighbours at 2.66–3.37 Å and the next at 3.81", "energy_from_the_grain_eV": -1.956, "k_mesh": [4, 5, 2], "energy_eV": -424702.3142721054, "stress_GPa": [[0.7857, -0.0374, 0.6042], [-0.0374, 1.5125, 0.7027], [0.6042, 0.7027, -2.8002]], "total_site_moment_bohr_magnetons": 0.0, "start_made_by": "relaxation in the learned potential PET-OMat", "start_angstrom": {"symbols": ["Mo", "Mo", "Mo", "Mo", "Mo", "Mo", "Mo", "Mo", "Mo", "Mo", "Mo", "Mo", "Mo", "Mo", "Mo", "Mo", "Mo", "Mo", "Mo", "Mo", "Mo", "Mo", "Mo", "Mo", "Mo", "Mo", "Mo", "Mo", "Mo", "Mo", "Mo", "Mo", "Mo", "Mo", "Mo", "Mo", "Mo", "Mo", "Mo", "Mo", "Mo", "Mo", "Mo", "Mo", "Mo", "Mo", "Mo", "Mo", "Mo", "Mo", "Mo", "Mo", "Mo", "Mo", "Mo", "Bi", "Mo", "Mo", "Mo", "Mo", "Mo", "Mo", "Mo", "Mo", "Mo", "Mo", "Mo", "Mo", "Mo", "Mo", "Mo", "Mo", "Mo", "Mo", "Mo", "Mo", "Mo", "Mo", "Mo", "Mo", "Mo", "Mo", "Mo", "Mo"], "cell": [[9.4533, 0.0, 0.0], [0.0, 7.046074, 0.0], [0.0, -3.053299, 20.233088]], "positions": [[2.979631, 3.662897, 15.78762], [1.419932, 1.502953, 16.312359], [2.953984, -0.522359, 17.053027], [1.399003, 4.385792, 17.7973], [2.981504, 2.263694, 18.473573], [1.409836, 0.168915, 19.152099], [2.979165, -1.921636, 19.876558], [1.404934, 6.059493, 0.31909], [2.980005, 3.940069, 1.041301], [1.410723, 1.865745, 1.753043], [2.975762, -0.267529, 2.413154], [1.389931, 4.662662, 3.0898], [3.009267, 2.60131, 3.959091], [1.40882, 0.478787, 4.428304], [1.299048, -1.202814, 15.012612], [1.486746, 3.19588, 13.798952], [9.361536, 0.940671, 13.56476], [1.625038, -1.20807, 12.576345], [9.449712, 3.674273, 11.802979], [1.545688, 1.545349, 11.245871], [9.452254, -0.513685, 10.56175], [1.567759, 4.337952, 9.729467], [9.426761, 2.267024, 9.059017], [1.555065, 0.137151, 8.491502], [0.009942, 5.020838, 7.691175], [1.489618, 2.904269, 6.74109], [9.354489, 0.625306, 6.479138], [2.69886, 5.183561, 5.242491], [6.127702, 3.671558, 15.784641], [4.568364, 1.508379, 16.324878], [6.107417, -0.521436, 17.055021], [4.549631, 4.38974, 17.793608], [6.133995, 2.270806, 18.472354], [4.561294, 0.173241, 19.162432], [6.130117, -1.927086, 19.886593], [4.55213, 6.05715, 0.321617], [6.13627, 3.951743, 1.029354], [4.560813, 1.864478, 1.744713], [6.130875, -0.264076, 2.397444], [4.505767, 4.658514, 3.093413], [6.153026, 2.560406, 3.869247], [4.540871, 0.450297, 4.408192], [4.455121, -1.195698, 15.001627], [4.629931, 3.196502, 13.807329], [3.070712, 0.938378, 13.560758], [4.762481, -1.218559, 12.568169], [3.119703, 3.674979, 11.803246], [4.695384, 1.544869, 11.27557], [3.142049, -0.513213, 10.563499], [4.706763, 4.345428, 9.789089], [3.118255, 2.267396, 9.061907], [4.701823, 0.159301, 8.522909], [3.209351, 5.024778, 7.70536], [4.606995, 2.854522, 6.825572], [3.076862, 0.634737, 6.479596], [6.05046, 5.108921, 5.35129], [9.276919, 3.661112, 15.786952], [7.723459, 1.507531, 16.323333], [9.261236, -0.522275, 17.053394], [7.701478, 4.389075, 17.793325], [9.28694, 2.263234, 18.473656], [7.710452, 0.172821, 19.16105], [9.281606, -1.921457, 19.875771], [7.710164, 6.057134, 0.31985], [9.293484, 3.939807, 1.041927], [7.713121, 1.863462, 1.742335], [9.285643, -0.266798, 2.410508], [7.722546, 4.656218, 3.085325], [9.29897, 2.597216, 3.960669], [7.731202, 0.455262, 4.407698], [7.60015, -1.19651, 15.003063], [7.792902, 3.197164, 13.806694], [6.212898, 0.937562, 14.015709], [7.943496, -1.215076, 12.568558], [6.284616, 3.672196, 11.821562], [7.852264, 1.545024, 11.274463], [6.297647, -0.492233, 10.614659], [7.882091, 4.344619, 9.789032], [6.272808, 2.269139, 9.100289], [7.861637, 0.157309, 8.521961], [6.3355, 5.089212, 7.968142], [7.832609, 2.853966, 6.824101], [6.214946, 0.720101, 6.477314], [9.371195, 5.185027, 5.223535]]}, "relaxed_by_dft_angstrom": {"symbols": ["Mo", "Mo", "Mo", "Mo", "Mo", "Mo", "Mo", "Mo", "Mo", "Mo", "Mo", "Mo", "Mo", "Mo", "Mo", "Mo", "Mo", "Mo", "Mo", "Mo", "Mo", "Mo", "Mo", "Mo", "Mo", "Mo", "Mo", "Mo", "Mo", "Mo", "Mo", "Mo", "Mo", "Mo", "Mo", "Mo", "Mo", "Mo", "Mo", "Mo", "Mo", "Mo", "Mo", "Mo", "Mo", "Mo", "Mo", "Mo", "Mo", "Mo", "Mo", "Mo", "Mo", "Mo", "Mo", "Bi", "Mo", "Mo", "Mo", "Mo", "Mo", "Mo", "Mo", "Mo", "Mo", "Mo", "Mo", "Mo", "Mo", "Mo", "Mo", "Mo", "Mo", "Mo", "Mo", "Mo", "Mo", "Mo", "Mo", "Mo", "Mo", "Mo", "Mo", "Mo"], "cell": [[9.4533, 0.0, 0.0], [0.0, 7.046074, 0.0], [0.0, -3.053299, 20.233088]], "positions": [[2.950903, 3.676461, 15.780513], [1.391316, 1.52184, 16.31095], [2.931159, -0.51356, 17.044223], [1.373473, 4.388612, 17.790225], [2.961359, 2.264564, 18.468948], [1.393323, 0.172301, 19.151967], [2.963812, -1.925975, 19.868716], [1.391374, 6.058549, 0.318851], [2.96635, 3.93361, 1.03818], [1.404996, 1.854037, 1.749568], [2.971401, -0.274812, 2.411451], [1.404208, 4.648023, 3.097684], [3.005649, 2.587591, 3.951264], [1.423281, 0.456377, 4.428514], [1.251516, -1.187836, 15.019962], [1.475178, 3.188947, 13.78275], [9.366855, 0.939854, 13.596961], [1.68739, -1.221447, 12.593535], [9.464067, 3.665637, 11.787485], [1.56273, 1.524378, 11.253801], [9.488931, -0.520086, 10.561009], [1.583516, 4.328948, 9.747959], [9.44537, 2.260808, 9.048039], [1.562968, 0.13121, 8.49179], [0.030816, 5.029415, 7.685788], [1.511321, 2.926922, 6.758866], [9.366313, 0.652754, 6.478833], [2.725677, 5.207342, 5.261279], [6.102846, 3.702554, 15.772546], [4.542934, 1.531465, 16.318031], [6.080684, -0.507382, 17.046242], [4.523641, 4.390513, 17.78809], [6.109035, 2.278022, 18.463922], [4.543967, 0.17273, 19.16195], [6.115714, -1.928207, 19.878871], [4.536482, 6.055017, 0.323726], [6.123226, 3.94519, 1.021259], [4.55719, 1.85705, 1.744841], [6.135758, -0.28099, 2.403476], [4.507902, 4.637431, 3.096681], [6.146467, 2.547033, 3.851729], [4.558889, 0.433722, 4.420664], [4.392893, -1.192524, 15.012826], [4.617873, 3.189285, 13.798895], [3.072968, 0.941418, 13.598805], [4.836315, -1.230544, 12.601093], [3.141652, 3.662097, 11.790476], [4.709827, 1.525554, 11.274914], [3.169119, -0.517643, 10.578639], [4.728735, 4.342743, 9.785993], [3.139748, 2.257564, 9.06311], [4.710639, 0.139685, 8.519848], [3.164694, 5.039172, 7.750809], [4.642538, 2.893842, 6.846071], [3.095682, 0.685312, 6.477803], [6.094639, 5.129598, 5.314641], [9.2514, 3.681031, 15.773892], [7.69004, 1.531462, 16.320764], [9.229455, -0.508638, 17.046201], [7.675888, 4.390901, 17.789953], [9.262461, 2.266996, 18.469884], [7.688832, 0.174065, 19.156685], [9.270302, -1.922541, 19.864869], [7.697265, 6.057118, 0.316083], [9.2807, 3.935432, 1.042519], [7.700972, 1.852512, 1.736379], [9.293181, -0.269031, 2.398357], [7.7311, 4.632957, 3.067881], [9.299336, 2.570536, 3.953593], [7.755087, 0.441267, 4.415724], [7.570281, -1.193983, 15.02359], [7.780638, 3.167282, 13.799545], [6.205628, 0.931682, 14.020871], [8.009491, -1.224879, 12.58186], [6.304795, 3.647686, 11.815306], [7.878189, 1.520857, 11.27073], [6.332952, -0.507278, 10.640881], [7.89672, 4.335612, 9.781043], [6.291505, 2.262879, 9.102807], [7.857444, 0.131927, 8.520764], [6.307871, 5.105413, 7.963928], [7.853833, 2.893927, 6.831345], [6.228362, 0.804641, 6.486512], [9.380119, 5.19039, 5.180742]]}}, {"cell": "Σ5(210) tilt boundary with one Bi", "site": "in place of one Mo, 0.1 Å from site 4, 12 neighbours at 2.65–3.37 Å and the next at 3.85", "energy_from_the_grain_eV": -1.822, "k_mesh": [4, 5, 2], "energy_eV": -424702.14819874545, "stress_GPa": [[0.8692, -0.0083, 0.5266], [-0.0083, 1.2781, -0.2087], [0.5266, -0.2087, -3.2073]], "total_site_moment_bohr_magnetons": 0.0, "start_made_by": "relaxation in the learned potential PET-OMat", "start_angstrom": {"symbols": ["Mo", "Mo", "Mo", "Mo", "Mo", "Mo", "Mo", "Mo", "Mo", "Mo", "Mo", "Mo", "Mo", "Mo", "Mo", "Mo", "Mo", "Mo", "Mo", "Mo", "Mo", "Mo", "Mo", "Mo", "Bi", "Mo", "Mo", "Mo", "Mo", "Mo", "Mo", "Mo", "Mo", "Mo", "Mo", "Mo", "Mo", "Mo", "Mo", "Mo", "Mo", "Mo", "Mo", "Mo", "Mo", "Mo", "Mo", "Mo", "Mo", "Mo", "Mo", "Mo", "Mo", "Mo", "Mo", "Mo", "Mo", "Mo", "Mo", "Mo", "Mo", "Mo", "Mo", "Mo", "Mo", "Mo", "Mo", "Mo", "Mo", "Mo", "Mo", "Mo", "Mo", "Mo", "Mo", "Mo", "Mo", "Mo", "Mo", "Mo", "Mo", "Mo", "Mo", "Mo"], "cell": [[9.4533, 0.0, 0.0], [0.0, 7.046074, 0.0], [0.0, -3.053299, 20.233088]], "positions": [[2.992549, 3.582815, 15.832853], [1.434878, 1.424837, 16.316855], [2.976561, -0.622183, 17.092541], [1.415, 4.285537, 17.830524], [2.998051, 2.151189, 18.489691], [1.424481, 0.057751, 19.184863], [2.995439, -2.053231, 19.908487], [1.420548, 5.917946, 0.352272], [3.005526, 3.812722, 1.065563], [1.424705, 1.712925, 1.760278], [2.99366, -0.410551, 2.444655], [1.414521, 4.498441, 3.151217], [3.014345, 2.44291, 3.928784], [1.417673, 0.296842, 4.463197], [1.334287, -1.210764, 15.04167], [1.480136, 3.316275, 13.822686], [9.36039, 1.060383, 13.588073], [1.589102, -1.052476, 12.624261], [9.414082, 3.848607, 11.843468], [1.525922, 1.714969, 11.278572], [9.420615, -0.328367, 10.620863], [1.572976, 4.516388, 9.832645], [9.402858, 2.430322, 9.115957], [1.558644, 0.354171, 8.561309], [0.005618, 5.094163, 7.636223], [1.541679, 2.958866, 6.171258], [9.358094, 0.80483, 6.49277], [2.894515, 5.144233, 5.275018], [6.139048, 3.582815, 15.832853], [4.584474, 1.423928, 16.320148], [6.126274, -0.622183, 17.092541], [4.565925, 4.285704, 17.832832], [6.146903, 2.151189, 18.489691], [4.573268, 0.059823, 19.192145], [6.141398, -2.053231, 19.908487], [4.568418, 5.913484, 0.363258], [6.141011, 3.812722, 1.065563], [4.572477, 1.713109, 1.770237], [6.138191, -0.410551, 2.444655], [4.551417, 4.49416, 3.205141], [6.154603, 2.44291, 3.928784], [4.565798, 0.290149, 4.482486], [4.490074, -1.209661, 15.036265], [4.631444, 3.305931, 13.828477], [3.058598, 1.068077, 13.623256], [4.732268, -1.055117, 12.608526], [3.119139, 3.828519, 11.823747], [4.676208, 1.709781, 11.259594], [3.124628, -0.343447, 10.597443], [4.693965, 4.512744, 9.784096], [3.094896, 2.448653, 9.051274], [4.687432, 0.333464, 8.529601], [3.241727, 5.197589, 7.766721], [4.63374, 3.039265, 6.805382], [3.052832, 0.735165, 6.485919], [6.085634, 5.144233, 5.275018], [9.292448, 3.580265, 15.837107], [7.734071, 1.424837, 16.316855], [9.278067, -0.618947, 17.092903], [7.71685, 4.285537, 17.830524], [9.299127, 2.149965, 18.489745], [7.722055, 0.057751, 19.184863], [9.295068, -2.049968, 19.890507], [7.716288, 5.917946, 0.352272], [9.299918, 3.813097, 1.056242], [7.720249, 1.712925, 1.760278], [9.292575, -0.396573, 2.406534], [7.688313, 4.498441, 3.151217], [9.311124, 2.431076, 3.887907], [7.713923, 0.296842, 4.463197], [7.645861, -1.210764, 15.04167], [7.782753, 3.316275, 13.822686], [6.208883, 1.068077, 13.623256], [7.875435, -1.052476, 12.624261], [6.255726, 3.828519, 11.823747], [7.826494, 1.714969, 11.278572], [6.263302, -0.343447, 10.597443], [7.814954, 4.516388, 9.832645], [6.25752, 2.448653, 9.051274], [7.81622, 0.354171, 8.561309], [6.22281, 5.197589, 7.766721], [7.725802, 2.958866, 6.171258], [6.210057, 0.735165, 6.485919], [9.216724, 5.190439, 5.02606]]}, "relaxed_by_dft_angstrom": {"symbols": ["Mo", "Mo", "Mo", "Mo", "Mo", "Mo", "Mo", "Mo", "Mo", "Mo", "Mo", "Mo", "Mo", "Mo", "Mo", "Mo", "Mo", "Mo", "Mo", "Mo", "Mo", "Mo", "Mo", "Mo", "Bi", "Mo", "Mo", "Mo", "Mo", "Mo", "Mo", "Mo", "Mo", "Mo", "Mo", "Mo", "Mo", "Mo", "Mo", "Mo", "Mo", "Mo", "Mo", "Mo", "Mo", "Mo", "Mo", "Mo", "Mo", "Mo", "Mo", "Mo", "Mo", "Mo", "Mo", "Mo", "Mo", "Mo", "Mo", "Mo", "Mo", "Mo", "Mo", "Mo", "Mo", "Mo", "Mo", "Mo", "Mo", "Mo", "Mo", "Mo", "Mo", "Mo", "Mo", "Mo", "Mo", "Mo", "Mo", "Mo", "Mo", "Mo", "Mo", "Mo"], "cell": [[9.4533, 0.0, 0.0], [0.0, 7.046074, 0.0], [0.0, -3.053299, 20.233088]], "positions": [[2.97094, 3.557238, 15.840342], [1.41575, 1.401948, 16.311506], [2.925499, -0.646502, 17.090397], [1.385557, 4.266793, 17.832984], [2.974815, 2.12665, 18.487141], [1.403763, 0.034632, 19.178942], [2.974747, -2.07492, 19.898749], [1.401562, 5.894309, 0.349931], [2.984751, 3.784816, 1.063186], [1.406816, 1.681553, 1.757527], [2.988184, -0.431837, 2.435415], [1.41042, 4.468486, 3.152292], [2.993512, 2.390112, 3.918678], [1.422991, 0.24504, 4.479547], [1.229088, -1.223838, 15.025447], [1.506899, 3.321379, 13.835147], [9.375851, 1.081399, 13.580198], [1.660894, -1.021684, 12.614382], [9.447807, 3.888893, 11.871647], [1.552649, 1.753041, 11.287536], [9.460058, -0.31615, 10.605998], [1.613505, 4.549238, 9.84362], [9.43564, 2.466395, 9.156043], [1.566738, 0.395197, 8.556293], [-0.00033, 5.107333, 7.65233], [1.544233, 2.994441, 6.108113], [9.362375, 0.90117, 6.493061], [2.976907, 5.130148, 5.215722], [6.119533, 3.565462, 15.835907], [4.563079, 1.403805, 16.313746], [6.076598, -0.644402, 17.090977], [4.535598, 4.266189, 17.837826], [6.124537, 2.129328, 18.485031], [4.551341, 0.039124, 19.1846], [6.117583, -2.076438, 19.901044], [4.551904, 5.889438, 0.359625], [6.122738, 3.785929, 1.063199], [4.560108, 1.682925, 1.762745], [6.132923, -0.433691, 2.442662], [4.561105, 4.463962, 3.188745], [6.153056, 2.399667, 3.925537], [4.574055, 0.26179, 4.491492], [4.384316, -1.224599, 15.036749], [4.646526, 3.307171, 13.837528], [3.073489, 1.075557, 13.616778], [4.80264, -1.024537, 12.623028], [3.153265, 3.864264, 11.833449], [4.706554, 1.737165, 11.265891], [3.168746, -0.312609, 10.602881], [4.726259, 4.547691, 9.785902], [3.121764, 2.481508, 9.057839], [4.70491, 0.346193, 8.542931], [3.260881, 5.238182, 7.742796], [4.654493, 3.089421, 6.837621], [3.057789, 0.774117, 6.501544], [6.069956, 5.143165, 5.266492], [9.273525, 3.555643, 15.844074], [7.713648, 1.40744, 16.308575], [9.231161, -0.639173, 17.089656], [7.686821, 4.267777, 17.832562], [9.275421, 2.128264, 18.489377], [7.699901, 0.036435, 19.179599], [9.272529, -2.072565, 19.878674], [7.699412, 5.895009, 0.350732], [9.279426, 3.787705, 1.053814], [7.70766, 1.683293, 1.758346], [9.285332, -0.416125, 2.394015], [7.702723, 4.470699, 3.152117], [9.298357, 2.389872, 3.874064], [7.725878, 0.242702, 4.478984], [7.551473, -1.212039, 15.039949], [7.794334, 3.337118, 13.838998], [6.220296, 1.086564, 13.637407], [7.95107, -1.017657, 12.626198], [6.283302, 3.858634, 11.840939], [7.863892, 1.752303, 11.297334], [6.298776, -0.308944, 10.617426], [7.840458, 4.550603, 9.869647], [6.284043, 2.466203, 9.065191], [7.830217, 0.397394, 8.565974], [6.265408, 5.237108, 7.804572], [7.699107, 3.020449, 6.085351], [6.206265, 0.764169, 6.498512], [9.27346, 5.204454, 5.008837]]}}], "run_times": ["r²SCAN equation of state in the DFT code (1 atoms): 13 s on 16 vCPUs (Intel Xeon).", "vibrations with the learned potential PET-OMat (128 atoms): 84 s on 16 vCPUs (AMD EPYC).", "search for sites, and vibrations, with the learned potential PET-OMat, 4 runs (84 to 128 atoms): 79 to 172 s each on 16 vCPUs (AMD EPYC, Intel Xeon).", "r²SCAN relaxation, 9 runs (84 to 128 atoms): 46 to 751 s each on 16 vCPUs (AMD EPYC, Intel Xeon).", "search for the boundary's structure with the learned potential PET-OMat, 3 runs (84 to 108 atoms): 34 to 50 s each on 16 vCPUs (AMD EPYC).", "r²SCAN relaxation, 4 runs (96 atoms): 144 to 521 s each on 60 vCPUs (AMD EPYC)."]}